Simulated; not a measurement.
{"material": "Mg in Pd at 650 K", "family": "solutes at the grain boundaries of liners, plugs and other chip metals", "design": {"metal": "Pd", "solute": "Mg", "kelvin": 650}, "subject": "A solute's segregation to high-angle grain boundaries of a metal", "method": "The DFT code: r²SCAN with PAW at 420 eV and Gaussian smearing of 0.2 eV, extrapolated to none, with spin where the host is Co, and a starting spin on solutes that may keep one. One solute lies in a crystal of 96 to 128 atoms, or at one of three high-angle boundaries in a periodic bicrystal of 80 to 112. The learned potential PET-OMat (or PET-MAD, for Ti, and for O and F in Co, Mo and W) picks up to four sites at each, and DFT relaxes them. The boundaries' widths, the harmonic vibrations and the thermal expansion come from such a potential. White and Coghlan's isotherm combines the sites. Each energy is corrected, from DFT's stress, for the strain that the cell would release if the grain could swell or the boundary widen. The boundary's stiffness is the potential's.", "check_against_measurements": {"summary": "No usable free energy of one solute was found measured in any of these metals, so the checks are on others. On fourteen pairs in Cu, Ni, Al, Pt and Nb, the change between two solutes was 0.28 eV off, against 0.46 for predicting no change, and on ten in Fe it was 0.55 against 0.35, mostly since P and S were 1.1 and 0.7 eV too strong, with nearly every large change in the right direction. The measured values were about 0.6 of ours, so the error grows with the strength. Four pairs in hcp metals were checked, which is too few for a verdict. Ca and Y in Mg (−0.37 and −0.25 eV) were near the −0.32 and −0.27 that we derived from single boundaries' profiles (Mouhib 2024, whose own value from the peak is about −0.16, and Robson 2016). Co and Cr in Zr were too strong by 1.2 and 0.5 eV, against tracer diffusion's −0.07 and 0 (Corvalán Moya 2007), and the cause is unchecked. In an as-grown Ru film, which needn't be at equilibrium, one impurity that segregates in our calculation wasn't enriched at the boundaries (Wang and co-workers). Nothing checks the deepest site or the added volume, and the clean boundaries' energies, which the reports print, failed a check against hot metals, by threefold in W and Mo.", "properties": {"free energy of segregation to the boundaries": {"bar": "unchecked", "least_change_taken_as_resolved": "0.7 eV"}}, "failed": {"a clean boundary's energy": "an error in a change of 0.60 in the logarithm, against a bar of 0.30 and 0.50 for predicting no change"}}, "limits": "Three ordered boundaries stand for a polycrystal's. The sites fill independently, so solutes neither attract nor repel one another, beyond their own images 5 to 10 Å away. Whether the solute would dissolve or precipitate isn't tested. A site is set aside if the boundary rebuilds around it and stays so without the solute. In the small cell one grain can slide about 1 Å towards a solute. Such sites are kept, and their number is rough. A solute with no preference comes out near −0.05 eV, since the sites that are counted can make several monolayers. The boundaries in Ti, hcp Co and Au include twins or other boundaries of low energy, since some that are more general rebuild in the potential. r²SCAN in the DFT code gives hcp Co a fault of −75 mJ/m², against a measured 27 (Korner 1983), and magnetises Pd, which is held nonmagnetic here. The causes are unchecked. A solute with spin starts from one state in each cell, and no lower one is sought. In test cells of non-magnetic metals, of which only Cu's had a grain boundary, other starts lowered none by more than 0.13 eV, except Co in Au (0.7 eV). At the twist boundaries of Ti and hcp Co, the k-mesh lacks some of the cell's symmetry along its long axis, which the DFT code may warn of. The effect wasn't measured.", "values": [{"property": "volume that one dissolved atom adds", "value": 0.571, "unit": "Å³"}, {"property": "free energy of segregation to the boundaries", "value": -0.01, "unit": "eV"}, {"property": "segregation energy at the deepest site that was calculated", "value": -0.103, "unit": "eV"}], "free_energy_of_segregation_eV_by_kelvin": {"400": -0.022, "500": -0.017, "600": -0.012, "700": -0.009, "800": -0.005, "900": -0.002}, "report": "Pd is fcc here, with a = 3.908 Å and a bulk modulus of 184 GPa.\nIn the grain, Mg (in place of one Pd, 12 neighbours at 2.76 Å and the next at 3.91) changes the volume by +0.57 Å³, or +4% of one Pd atom's. The learned potential PET-OMat relaxed that cell, and r²SCAN's forces on it were too small to ask for a further step.\nThe energy to move one Mg from the grain to each site, without vibrations, so that a negative one attracts it. The learned potential PET-OMat picked and first relaxed these sites, and r²SCAN in the DFT code relaxed them further wherever its forces asked for that. A site's number names a place in that clean boundary, and is the same for every solute in this metal. Its count can take in other sites that are nearly alike.\n  Σ5(210) tilt, clean 0.96 J/m² at 0 K:\n    -0.03 eV, counted as 11.7 sites/nm² (in place of one Pd, 0.2 Å from site 3, 11 neighbours at 2.66–2.96 Å and the next at 3.51)\n    -0.02 eV, counted as 5.9 sites/nm² (in place of one Pd, 0.0 Å from site 4, 12 neighbours at 2.83–2.97 Å and the next at 3.82)\n    -0.01 eV, counted as 23.4 sites/nm² (in place of one Pd, 0.1 Å from site 8, with like sites only 2.73 Å apart, 12 neighbours at 2.64–2.86 Å and the next at 3.85)\n    +0.41 eV, counted as 5.9 sites/nm² (interstitial, 11 neighbours at 2.42–3.25 Å and the next at 3.84)\n  Σ9(221) tilt, clean 0.80 J/m² at 0 K:\n    -0.10 eV, counted as 4.4 sites/nm² (in place of one Pd, 0.0 Å from site 8, with like sites only 2.76 Å apart, 12 neighbours at 2.69–2.82 Å and the next at 3.85)\n    -0.03 eV, counted as 8.7 sites/nm² (in place of one Pd, 0.2 Å from site 3, with like sites only 2.76 Å apart, 11 neighbours at 2.58–3.14 Å and the next at 3.68)\n    -0.03 eV, counted as 4.4 sites/nm² (in place of one Pd, 0.0 Å from site 9, with like sites only 2.75 Å apart, 12 neighbours at 2.73–2.81 Å and the next at 3.83)\n  Σ5(100) twist, clean 0.73 J/m² at 0 K:\n    -0.06 eV, counted as 21.0 sites/nm² (in place of one Pd, 0.0 Å from site 3, with like sites only 2.72 Å apart, 12 neighbours at 2.70–2.87 Å and the next at 3.84)\n    +0.04 eV, counted as 5.2 sites/nm² (in place of one Pd, 0.0 Å from site 2, 12 neighbours at 2.85–2.87 Å and the next at 3.83)\n    +0.06 eV, counted as 21.0 sites/nm² (in place of one Pd, 0.0 Å from site 1, with like sites only 2.55 Å apart, 10 neighbours at 2.53–2.85 Å and the next at 3.42)\nTo the three boundaries together, at 650 K and a quarter of a monolayer, the free energy of segregation is -0.01 eV. It would be -0.08 without the vibrations and thermal expansion, which are the learned potential's, on the structures that it relaxed.", "cells": [{"cell": "clean grain", "k_mesh": [6, 6, 6], "energy_eV": -754458.8097940629, "stress_GPa": [[-0.1881, 0.0, 0.0], [0.0, -0.1881, -0.0], [0.0, -0.0, -0.1881]], "total_site_moment_bohr_magnetons": 0.0, "start_made_by": "the ideal lattice", "start_angstrom": {"symbols": ["Pd", "Pd", "Pd", "Pd", "Pd", "Pd", "Pd", "Pd", "Pd", "Pd", "Pd", "Pd", "Pd", "Pd", "Pd", "Pd", "Pd", "Pd", "Pd", "Pd", "Pd", "Pd", "Pd", "Pd", "Pd", "Pd", "Pd", "Pd", "Pd", "Pd", "Pd", "Pd", "Pd", "Pd", "Pd", "Pd", "Pd", "Pd", "Pd", "Pd", "Pd", "Pd", "Pd", "Pd", "Pd", "Pd", "Pd", "Pd", "Pd", "Pd", "Pd", "Pd", "Pd", "Pd", "Pd", "Pd", "Pd", "Pd", "Pd", "Pd", "Pd", "Pd", "Pd", "Pd", "Pd", "Pd", "Pd", "Pd", "Pd", "Pd", "Pd", "Pd", "Pd", "Pd", "Pd", "Pd", "Pd", "Pd", "Pd", "Pd", "Pd", "Pd", "Pd", "Pd", "Pd", "Pd", "Pd", "Pd", "Pd", "Pd", "Pd", "Pd", "Pd", "Pd", "Pd", "Pd", "Pd", "Pd", "Pd", "Pd", "Pd", "Pd", "Pd", "Pd", "Pd", "Pd", "Pd", "Pd"], "cell": [[11.7243, 0.0, 0.0], [0.0, 11.7243, 0.0], [0.0, 0.0, 11.7243]], "positions": [[0.0, 0.0, 0.0], [0.0, 1.95405, 1.95405], [1.95405, 0.0, 1.95405], [1.95405, 1.95405, 0.0], [0.0, 0.0, 3.9081], [0.0, 1.95405, 5.86215], [1.95405, 0.0, 5.86215], [1.95405, 1.95405, 3.9081], [0.0, 0.0, 7.8162], [0.0, 1.95405, 9.77025], [1.95405, 0.0, 9.77025], [1.95405, 1.95405, 7.8162], [0.0, 3.9081, 0.0], [0.0, 5.86215, 1.95405], [1.95405, 3.9081, 1.95405], [1.95405, 5.86215, 0.0], [0.0, 3.9081, 3.9081], [0.0, 5.86215, 5.86215], [1.95405, 3.9081, 5.86215], [1.95405, 5.86215, 3.9081], [0.0, 3.9081, 7.8162], [0.0, 5.86215, 9.77025], [1.95405, 3.9081, 9.77025], [1.95405, 5.86215, 7.8162], [0.0, 7.8162, 0.0], [0.0, 9.77025, 1.95405], [1.95405, 7.8162, 1.95405], [1.95405, 9.77025, 0.0], [0.0, 7.8162, 3.9081], [0.0, 9.77025, 5.86215], [1.95405, 7.8162, 5.86215], [1.95405, 9.77025, 3.9081], [0.0, 7.8162, 7.8162], [0.0, 9.77025, 9.77025], [1.95405, 7.8162, 9.77025], [1.95405, 9.77025, 7.8162], [3.9081, 0.0, 0.0], [3.9081, 1.95405, 1.95405], [5.86215, 0.0, 1.95405], [5.86215, 1.95405, 0.0], [3.9081, 0.0, 3.9081], [3.9081, 1.95405, 5.86215], [5.86215, 0.0, 5.86215], [5.86215, 1.95405, 3.9081], [3.9081, 0.0, 7.8162], [3.9081, 1.95405, 9.77025], [5.86215, 0.0, 9.77025], [5.86215, 1.95405, 7.8162], [3.9081, 3.9081, 0.0], [3.9081, 5.86215, 1.95405], [5.86215, 3.9081, 1.95405], [5.86215, 5.86215, 0.0], [3.9081, 3.9081, 3.9081], [3.9081, 5.86215, 5.86215], [5.86215, 3.9081, 5.86215], [5.86215, 5.86215, 3.9081], [3.9081, 3.9081, 7.8162], [3.9081, 5.86215, 9.77025], [5.86215, 3.9081, 9.77025], [5.86215, 5.86215, 7.8162], [3.9081, 7.8162, 0.0], [3.9081, 9.77025, 1.95405], [5.86215, 7.8162, 1.95405], [5.86215, 9.77025, 0.0], [3.9081, 7.8162, 3.9081], [3.9081, 9.77025, 5.86215], [5.86215, 7.8162, 5.86215], [5.86215, 9.77025, 3.9081], [3.9081, 7.8162, 7.8162], [3.9081, 9.77025, 9.77025], [5.86215, 7.8162, 9.77025], [5.86215, 9.77025, 7.8162], [7.8162, 0.0, 0.0], [7.8162, 1.95405, 1.95405], [9.77025, 0.0, 1.95405], [9.77025, 1.95405, 0.0], [7.8162, 0.0, 3.9081], [7.8162, 1.95405, 5.86215], [9.77025, 0.0, 5.86215], [9.77025, 1.95405, 3.9081], [7.8162, 0.0, 7.8162], [7.8162, 1.95405, 9.77025], [9.77025, 0.0, 9.77025], [9.77025, 1.95405, 7.8162], [7.8162, 3.9081, 0.0], [7.8162, 5.86215, 1.95405], [9.77025, 3.9081, 1.95405], [9.77025, 5.86215, 0.0], [7.8162, 3.9081, 3.9081], [7.8162, 5.86215, 5.86215], [9.77025, 3.9081, 5.86215], [9.77025, 5.86215, 3.9081], [7.8162, 3.9081, 7.8162], [7.8162, 5.86215, 9.77025], [9.77025, 3.9081, 9.77025], [9.77025, 5.86215, 7.8162], [7.8162, 7.8162, 0.0], [7.8162, 9.77025, 1.95405], [9.77025, 7.8162, 1.95405], [9.77025, 9.77025, 0.0], [7.8162, 7.8162, 3.9081], [7.8162, 9.77025, 5.86215], [9.77025, 7.8162, 5.86215], [9.77025, 9.77025, 3.9081], [7.8162, 7.8162, 7.8162], [7.8162, 9.77025, 9.77025], [9.77025, 7.8162, 9.77025], [9.77025, 9.77025, 7.8162]]}, "relaxed_by_dft_angstrom": {"symbols": ["Pd", "Pd", "Pd", "Pd", "Pd", "Pd", "Pd", "Pd", "Pd", "Pd", "Pd", "Pd", "Pd", "Pd", "Pd", "Pd", "Pd", "Pd", "Pd", "Pd", "Pd", "Pd", "Pd", "Pd", "Pd", "Pd", "Pd", "Pd", "Pd", "Pd", "Pd", "Pd", "Pd", "Pd", "Pd", "Pd", "Pd", "Pd", "Pd", "Pd", "Pd", "Pd", "Pd", "Pd", "Pd", "Pd", "Pd", "Pd", "Pd", "Pd", "Pd", "Pd", "Pd", "Pd", "Pd", "Pd", "Pd", "Pd", "Pd", "Pd", "Pd", "Pd", "Pd", "Pd", "Pd", "Pd", "Pd", "Pd", "Pd", "Pd", "Pd", "Pd", "Pd", "Pd", "Pd", "Pd", "Pd", "Pd", "Pd", "Pd", "Pd", "Pd", "Pd", "Pd", "Pd", "Pd", "Pd", "Pd", "Pd", "Pd", "Pd", "Pd", "Pd", "Pd", "Pd", "Pd", "Pd", "Pd", "Pd", "Pd", "Pd", "Pd", "Pd", "Pd", "Pd", "Pd", "Pd", "Pd"], "cell": [[11.7243, 0.0, 0.0], [0.0, 11.7243, 0.0], [0.0, 0.0, 11.7243]], "positions": [[0.0, 0.0, 0.0], [0.0, 1.95405, 1.95405], [1.95405, 0.0, 1.95405], [1.95405, 1.95405, 0.0], [0.0, 0.0, 3.9081], [0.0, 1.95405, 5.86215], [1.95405, 0.0, 5.86215], [1.95405, 1.95405, 3.9081], [0.0, 0.0, 7.8162], [0.0, 1.95405, 9.77025], [1.95405, 0.0, 9.77025], [1.95405, 1.95405, 7.8162], [0.0, 3.9081, 0.0], [0.0, 5.86215, 1.95405], [1.95405, 3.9081, 1.95405], [1.95405, 5.86215, 0.0], [0.0, 3.9081, 3.9081], [0.0, 5.86215, 5.86215], [1.95405, 3.9081, 5.86215], [1.95405, 5.86215, 3.9081], [0.0, 3.9081, 7.8162], [0.0, 5.86215, 9.77025], [1.95405, 3.9081, 9.77025], [1.95405, 5.86215, 7.8162], [0.0, 7.8162, 0.0], [0.0, 9.77025, 1.95405], [1.95405, 7.8162, 1.95405], [1.95405, 9.77025, 0.0], [0.0, 7.8162, 3.9081], [0.0, 9.77025, 5.86215], [1.95405, 7.8162, 5.86215], [1.95405, 9.77025, 3.9081], [0.0, 7.8162, 7.8162], [0.0, 9.77025, 9.77025], [1.95405, 7.8162, 9.77025], [1.95405, 9.77025, 7.8162], [3.9081, 0.0, 0.0], [3.9081, 1.95405, 1.95405], [5.86215, 0.0, 1.95405], [5.86215, 1.95405, 0.0], [3.9081, 0.0, 3.9081], [3.9081, 1.95405, 5.86215], [5.86215, 0.0, 5.86215], [5.86215, 1.95405, 3.9081], [3.9081, 0.0, 7.8162], [3.9081, 1.95405, 9.77025], [5.86215, 0.0, 9.77025], [5.86215, 1.95405, 7.8162], [3.9081, 3.9081, 0.0], [3.9081, 5.86215, 1.95405], [5.86215, 3.9081, 1.95405], [5.86215, 5.86215, 0.0], [3.9081, 3.9081, 3.9081], [3.9081, 5.86215, 5.86215], [5.86215, 3.9081, 5.86215], [5.86215, 5.86215, 3.9081], [3.9081, 3.9081, 7.8162], [3.9081, 5.86215, 9.77025], [5.86215, 3.9081, 9.77025], [5.86215, 5.86215, 7.8162], [3.9081, 7.8162, 0.0], [3.9081, 9.77025, 1.95405], [5.86215, 7.8162, 1.95405], [5.86215, 9.77025, 0.0], [3.9081, 7.8162, 3.9081], [3.9081, 9.77025, 5.86215], [5.86215, 7.8162, 5.86215], [5.86215, 9.77025, 3.9081], [3.9081, 7.8162, 7.8162], [3.9081, 9.77025, 9.77025], [5.86215, 7.8162, 9.77025], [5.86215, 9.77025, 7.8162], [7.8162, 0.0, 0.0], [7.8162, 1.95405, 1.95405], [9.77025, 0.0, 1.95405], [9.77025, 1.95405, 0.0], [7.8162, 0.0, 3.9081], [7.8162, 1.95405, 5.86215], [9.77025, 0.0, 5.86215], [9.77025, 1.95405, 3.9081], [7.8162, 0.0, 7.8162], [7.8162, 1.95405, 9.77025], [9.77025, 0.0, 9.77025], [9.77025, 1.95405, 7.8162], [7.8162, 3.9081, 0.0], [7.8162, 5.86215, 1.95405], [9.77025, 3.9081, 1.95405], [9.77025, 5.86215, 0.0], [7.8162, 3.9081, 3.9081], [7.8162, 5.86215, 5.86215], [9.77025, 3.9081, 5.86215], [9.77025, 5.86215, 3.9081], [7.8162, 3.9081, 7.8162], [7.8162, 5.86215, 9.77025], [9.77025, 3.9081, 9.77025], [9.77025, 5.86215, 7.8162], [7.8162, 7.8162, 0.0], [7.8162, 9.77025, 1.95405], [9.77025, 7.8162, 1.95405], [9.77025, 9.77025, 0.0], [7.8162, 7.8162, 3.9081], [7.8162, 9.77025, 5.86215], [9.77025, 7.8162, 5.86215], [9.77025, 9.77025, 3.9081], [7.8162, 7.8162, 7.8162], [7.8162, 9.77025, 9.77025], [9.77025, 7.8162, 9.77025], [9.77025, 9.77025, 7.8162]]}}, {"cell": "grain with one Mg", "site": "in place of one Pd, 12 neighbours at 2.76 Å and the next at 3.91", "energy_from_the_grain_eV": 0.0, "k_mesh": [6, 6, 6], "energy_eV": -749401.6236619843, "stress_GPa": [[-0.2535, -0.0, -0.0], [-0.0, -0.2535, -0.0], [-0.0, -0.0, -0.2535]], "total_site_moment_bohr_magnetons": 0.0, "start_made_by": "relaxation in the learned potential PET-OMat", "start_angstrom": {"symbols": ["Mg", "Pd", "Pd", "Pd", "Pd", "Pd", "Pd", "Pd", "Pd", "Pd", "Pd", "Pd", "Pd", "Pd", "Pd", "Pd", "Pd", "Pd", "Pd", "Pd", "Pd", "Pd", "Pd", "Pd", "Pd", "Pd", "Pd", "Pd", "Pd", "Pd", "Pd", "Pd", "Pd", "Pd", "Pd", "Pd", "Pd", "Pd", "Pd", "Pd", "Pd", "Pd", "Pd", "Pd", "Pd", "Pd", "Pd", "Pd", "Pd", "Pd", "Pd", "Pd", "Pd", "Pd", "Pd", "Pd", "Pd", "Pd", "Pd", "Pd", "Pd", "Pd", "Pd", "Pd", "Pd", "Pd", "Pd", "Pd", "Pd", "Pd", "Pd", "Pd", "Pd", "Pd", "Pd", "Pd", "Pd", "Pd", "Pd", "Pd", "Pd", "Pd", "Pd", "Pd", "Pd", "Pd", "Pd", "Pd", "Pd", "Pd", "Pd", "Pd", "Pd", "Pd", "Pd", "Pd", "Pd", "Pd", "Pd", "Pd", "Pd", "Pd", "Pd", "Pd", "Pd", "Pd", "Pd", "Pd"], "cell": [[11.7243, 0.0, 0.0], [0.0, 11.7243, 0.0], [0.0, 0.0, 11.7243]], "positions": [[0.001141, 0.002503, 0.005775], [0.001141, 1.952674, 1.955946], [1.951312, 0.002503, 1.955946], [1.951312, 1.952674, 0.005775], [0.001141, 0.002503, 3.911998], [0.001141, 1.956945, 5.867925], [1.955583, 0.002503, 5.867925], [1.952822, 1.954183, 3.911693], [0.001141, 0.002503, 7.823852], [0.001141, 1.952674, 9.779904], [1.951312, 0.002503, 9.779904], [1.952822, 1.954183, 7.824157], [0.001141, 3.908726, 0.005775], [0.001141, 5.864653, 1.960217], [1.952822, 3.908421, 1.957455], [1.955583, 5.864653, 0.005775], [0.001141, 3.918279, 3.921551], [0.001141, 5.864653, 5.867925], [1.956854, 3.909771, 5.867925], [1.956854, 5.864653, 3.913043], [0.001141, 3.918279, 7.814299], [0.001141, 5.864653, 9.775634], [1.952822, 3.908421, 9.778395], [1.956854, 5.864653, 7.822807], [0.001141, 7.82058, 0.005775], [0.001141, 9.776632, 1.955946], [1.952822, 7.820885, 1.957455], [1.951312, 9.776632, 0.005775], [0.001141, 7.811027, 3.921551], [0.001141, 9.772362, 5.867925], [1.956854, 7.819535, 5.867925], [1.952822, 9.775123, 3.911693], [0.001141, 7.811027, 7.814299], [0.001141, 9.776632, 9.779904], [1.952822, 7.820885, 9.778395], [1.952822, 9.775123, 7.824157], [3.907364, 0.002503, 0.005775], [3.907059, 1.954183, 1.957455], [5.863291, 0.002503, 1.960217], [5.863291, 1.956945, 0.005775], [3.916918, 0.002503, 3.921551], [3.908409, 1.958215, 5.867925], [5.863291, 0.002503, 5.867925], [5.863291, 1.958215, 3.913043], [3.916918, 0.002503, 7.814299], [3.907059, 1.954183, 9.778395], [5.863291, 0.002503, 9.775634], [5.863291, 1.958215, 7.822807], [3.916918, 3.918279, 0.005775], [3.908409, 5.864653, 1.961487], [5.863291, 3.909771, 1.961487], [5.863291, 5.864653, 0.005775], [3.90729, 3.908652, 3.911924], [3.909569, 5.864653, 5.867925], [5.863291, 3.910931, 5.867925], [5.863291, 5.864653, 3.914203], [3.90729, 3.908652, 7.823926], [3.908409, 5.864653, 9.774363], [5.863291, 3.909771, 9.774363], [5.863291, 5.864653, 7.821647], [3.916918, 7.811027, 0.005775], [3.907059, 9.775123, 1.957455], [5.863291, 7.819535, 1.961487], [5.863291, 9.772362, 0.005775], [3.90729, 7.820654, 3.911924], [3.908409, 9.771091, 5.867925], [5.863291, 7.818375, 5.867925], [5.863291, 9.771091, 3.913043], [3.90729, 7.820654, 7.823926], [3.907059, 9.775123, 9.778395], [5.863291, 7.819535, 9.774363], [5.863291, 9.771091, 7.822807], [7.819218, 0.002503, 0.005775], [7.819524, 1.954183, 1.957455], [9.77527, 0.002503, 1.955946], [9.77527, 1.952674, 0.005775], [7.809665, 0.002503, 3.921551], [7.818174, 1.958215, 5.867925], [9.771, 0.002503, 5.867925], [9.773761, 1.954183, 3.911693], [7.809665, 0.002503, 7.814299], [7.819524, 1.954183, 9.778395], [9.77527, 0.002503, 9.779904], [9.773761, 1.954183, 7.824157], [7.809665, 3.918279, 0.005775], [7.818174, 5.864653, 1.961487], [9.773761, 3.908421, 1.957455], [9.771, 5.864653, 0.005775], [7.819293, 3.908652, 3.911924], [7.817013, 5.864653, 5.867925], [9.769729, 3.909771, 5.867925], [9.769729, 5.864653, 3.913043], [7.819293, 3.908652, 7.823926], [7.818174, 5.864653, 9.774363], [9.773761, 3.908421, 9.778395], [9.769729, 5.864653, 7.822807], [7.809665, 7.811027, 0.005775], [7.819524, 9.775123, 1.957455], [9.773761, 7.820885, 1.957455], [9.77527, 9.776632, 0.005775], [7.819293, 7.820654, 3.911924], [7.818174, 9.771091, 5.867925], [9.769729, 7.819535, 5.867925], [9.773761, 9.775123, 3.911693], [7.819293, 7.820654, 7.823926], [7.819524, 9.775123, 9.778395], [9.773761, 7.820885, 9.778395], [9.773761, 9.775123, 7.824157]]}, "relaxed_by_dft_angstrom": {"symbols": ["Mg", "Pd", "Pd", "Pd", "Pd", "Pd", "Pd", "Pd", "Pd", "Pd", "Pd", "Pd", "Pd", "Pd", "Pd", "Pd", "Pd", "Pd", "Pd", "Pd", "Pd", "Pd", "Pd", "Pd", "Pd", "Pd", "Pd", "Pd", "Pd", "Pd", "Pd", "Pd", "Pd", "Pd", "Pd", "Pd", "Pd", "Pd", "Pd", "Pd", "Pd", "Pd", "Pd", "Pd", "Pd", "Pd", "Pd", "Pd", "Pd", "Pd", "Pd", "Pd", "Pd", "Pd", "Pd", "Pd", "Pd", "Pd", "Pd", "Pd", "Pd", "Pd", "Pd", "Pd", "Pd", "Pd", "Pd", "Pd", "Pd", "Pd", "Pd", "Pd", "Pd", "Pd", "Pd", "Pd", "Pd", "Pd", "Pd", "Pd", "Pd", "Pd", "Pd", "Pd", "Pd", "Pd", "Pd", "Pd", "Pd", "Pd", "Pd", "Pd", "Pd", "Pd", "Pd", "Pd", "Pd", "Pd", "Pd", "Pd", "Pd", "Pd", "Pd", "Pd", "Pd", "Pd", "Pd", "Pd"], "cell": [[11.7243, 0.0, 0.0], [0.0, 11.7243, 0.0], [0.0, 0.0, 11.7243]], "positions": [[0.001141, 0.002503, 0.005775], [0.001141, 1.952674, 1.955946], [1.951312, 0.002503, 1.955946], [1.951312, 1.952674, 0.005775], [0.001141, 0.002503, 3.911998], [0.001141, 1.956945, 5.867925], [1.955583, 0.002503, 5.867925], [1.952821, 1.954183, 3.911693], [0.001141, 0.002503, 7.823852], [0.001141, 1.952674, 9.779904], [1.951312, 0.002503, 9.779904], [1.952821, 1.954183, 7.824157], [0.001141, 3.908726, 0.005775], [0.001141, 5.864653, 1.960217], [1.952821, 3.908421, 1.957455], [1.955583, 5.864653, 0.005775], [0.001141, 3.918279, 3.921551], [0.001141, 5.864653, 5.867925], [1.956853, 3.909771, 5.867925], [1.956853, 5.864653, 3.913043], [0.001141, 3.918279, 7.814299], [0.001141, 5.864653, 9.775634], [1.952821, 3.908421, 9.778395], [1.956853, 5.864653, 7.822807], [0.001141, 7.82058, 0.005775], [0.001141, 9.776632, 1.955946], [1.952821, 7.820885, 1.957455], [1.951312, 9.776632, 0.005775], [0.001141, 7.811027, 3.921551], [0.001141, 9.772362, 5.867925], [1.956853, 7.819535, 5.867925], [1.952821, 9.775123, 3.911693], [0.001141, 7.811027, 7.814299], [0.001141, 9.776632, 9.779904], [1.952821, 7.820885, 9.778395], [1.952821, 9.775123, 7.824157], [3.907364, 0.002503, 0.005775], [3.907059, 1.954183, 1.957455], [5.863291, 0.002503, 1.960217], [5.863291, 1.956945, 0.005775], [3.916917, 0.002503, 3.921551], [3.908409, 1.958215, 5.867925], [5.863291, 0.002503, 5.867925], [5.863291, 1.958215, 3.913043], [3.916917, 0.002503, 7.814299], [3.907059, 1.954183, 9.778395], [5.863291, 0.002503, 9.775634], [5.863291, 1.958215, 7.822807], [3.916917, 3.918279, 0.005775], [3.908409, 5.864653, 1.961487], [5.863291, 3.909771, 1.961487], [5.863291, 5.864653, 0.005775], [3.90729, 3.908652, 3.911924], [3.909569, 5.864653, 5.867925], [5.863291, 3.910931, 5.867925], [5.863291, 5.864653, 3.914203], [3.90729, 3.908652, 7.823926], [3.908409, 5.864653, 9.774363], [5.863291, 3.909771, 9.774363], [5.863291, 5.864653, 7.821647], [3.916917, 7.811027, 0.005775], [3.907059, 9.775123, 1.957455], [5.863291, 7.819535, 1.961487], [5.863291, 9.772362, 0.005775], [3.90729, 7.820654, 3.911924], [3.908409, 9.771091, 5.867925], [5.863291, 7.818375, 5.867925], [5.863291, 9.771091, 3.913043], [3.90729, 7.820654, 7.823926], [3.907059, 9.775123, 9.778395], [5.863291, 7.819535, 9.774363], [5.863291, 9.771091, 7.822807], [7.819218, 0.002503, 0.005775], [7.819523, 1.954183, 1.957455], [9.77527, 0.002503, 1.955946], [9.77527, 1.952674, 0.005775], [7.809665, 0.002503, 3.921551], [7.818173, 1.958215, 5.867925], [9.771, 0.002503, 5.867925], [9.773761, 1.954183, 3.911693], [7.809665, 0.002503, 7.814299], [7.819523, 1.954183, 9.778395], [9.77527, 0.002503, 9.779904], [9.773761, 1.954183, 7.824157], [7.809665, 3.918279, 0.005775], [7.818173, 5.864653, 1.961487], [9.773761, 3.908421, 1.957455], [9.771, 5.864653, 0.005775], [7.819292, 3.908652, 3.911924], [7.817013, 5.864653, 5.867925], [9.769729, 3.909771, 5.867925], [9.769729, 5.864653, 3.913043], [7.819292, 3.908652, 7.823926], [7.818173, 5.864653, 9.774363], [9.773761, 3.908421, 9.778395], [9.769729, 5.864653, 7.822807], [7.809665, 7.811027, 0.005775], [7.819523, 9.775123, 1.957455], [9.773761, 7.820885, 1.957455], [9.77527, 9.776632, 0.005775], [7.819292, 7.820654, 3.911924], [7.818173, 9.771091, 5.867925], [9.769729, 7.819535, 5.867925], [9.773761, 9.775123, 3.911693], [7.819292, 7.820654, 7.823926], [7.819523, 9.775123, 9.778395], [9.773761, 7.820885, 9.778395], [9.773761, 9.775123, 7.824157]]}}, {"cell": "clean Σ5(210) tilt boundary", "k_mesh": [4, 4, 2], "energy_eV": -614736.0621304845, "stress_GPa": [[2.4553, -0.009, 0.0613], [-0.009, 2.2455, 0.0176], [0.0613, 0.0176, -0.5007]], "total_site_moment_bohr_magnetons": 0.0, "start_made_by": "relaxation in the learned potential PET-OMat", "start_angstrom": {"symbols": ["Pd", "Pd", "Pd", "Pd", "Pd", "Pd", "Pd", "Pd", "Pd", "Pd", "Pd", "Pd", "Pd", "Pd", "Pd", "Pd", "Pd", "Pd", "Pd", "Pd", "Pd", "Pd", "Pd", "Pd", "Pd", "Pd", "Pd", "Pd", "Pd", "Pd", "Pd", "Pd", "Pd", "Pd", "Pd", "Pd", "Pd", "Pd", "Pd", "Pd", "Pd", "Pd", "Pd", "Pd", "Pd", "Pd", "Pd", "Pd", "Pd", "Pd", "Pd", "Pd", "Pd", "Pd", "Pd", "Pd", "Pd", "Pd", "Pd", "Pd", "Pd", "Pd", "Pd", "Pd", "Pd", "Pd", "Pd", "Pd", "Pd", "Pd", "Pd", "Pd", "Pd", "Pd", "Pd", "Pd", "Pd", "Pd", "Pd", "Pd", "Pd", "Pd", "Pd", "Pd", "Pd", "Pd", "Pd", "Pd"], "cell": [[7.8162, 0.0, 0.0], [0.0, 8.738777, 0.0], [-1.921483, 1.092347, 19.982565]], "positions": [[0.003328, 1.117722, 15.437052], [1.962753, 2.862383, 16.657819], [0.008077, 4.580934, 17.268816], [0.009167, 1.916829, 18.228467], [1.964155, 3.718393, 19.146506], [5.872721, 1.090583, 19.993841], [1.932519, 1.739813, 0.858611], [3.887507, 3.541377, 1.77665], [3.888597, 0.877273, 2.736301], [1.933921, 2.595823, 3.347298], [1.939297, 8.709873, 4.568064], [1.952086, 2.765202, 14.203869], [3.906492, 4.481781, 13.620165], [-0.002989, 1.815455, 12.638717], [1.949822, 3.610019, 11.7161], [1.949211, 0.979267, 10.899016], [-0.005713, 2.729103, 10.002558], [1.947464, 4.47894, 9.1061], [1.946852, 1.848188, 8.289016], [3.899663, 3.642751, 7.3664], [-0.009818, 0.976425, 6.384951], [1.944588, 2.693004, 5.801248], [1.957378, 5.48711, 15.437052], [3.916803, 7.231772, 16.657819], [1.962127, 8.950322, 17.268816], [1.963217, 6.286218, 18.228467], [3.918205, 8.087782, 19.146506], [0.010571, 5.459971, 19.993841], [3.886569, 6.109202, 0.858611], [5.841557, 7.910766, 1.77665], [5.842647, 5.246661, 2.736301], [3.887971, 6.965212, 3.347298], [3.893347, 4.340485, 4.568064], [3.906136, 7.134591, 14.203869], [5.860542, 8.85117, 13.620165], [1.951061, 6.184844, 12.638717], [3.903872, 7.979407, 11.7161], [3.903261, 5.348656, 10.899016], [1.948337, 7.098492, 10.002558], [3.901514, 8.848328, 9.1061], [3.900902, 6.217576, 8.289016], [5.853713, 8.01214, 7.3664], [1.944232, 5.345814, 6.384951], [3.898638, 7.062393, 5.801248], [3.911428, 1.117722, 15.437052], [5.870853, 2.862383, 16.657819], [3.916177, 4.580934, 17.268816], [3.917267, 1.916829, 18.228467], [5.872255, 3.718393, 19.146506], [1.964621, 1.090583, 19.993841], [5.840619, 1.739813, 0.858611], [-0.020593, 3.541377, 1.77665], [-0.019503, 0.877273, 2.736301], [5.842021, 2.595823, 3.347298], [5.847397, 8.709873, 4.568064], [5.860186, 2.765202, 14.203869], [-0.001608, 4.481781, 13.620165], [3.905111, 1.815455, 12.638717], [5.857922, 3.610019, 11.7161], [5.857311, 0.979267, 10.899016], [3.902387, 2.729103, 10.002558], [5.855564, 4.47894, 9.1061], [5.854952, 1.848188, 8.289016], [-0.008437, 3.642751, 7.3664], [3.898282, 0.976425, 6.384951], [5.852688, 2.693004, 5.801248], [5.865478, 5.48711, 15.437052], [0.008703, 7.231772, 16.657819], [5.870227, 8.950322, 17.268816], [5.871317, 6.286218, 18.228467], [0.010105, 8.087782, 19.146506], [3.918671, 5.459971, 19.993841], [-0.021531, 6.109202, 0.858611], [1.933457, 7.910766, 1.77665], [1.934547, 5.246661, 2.736301], [-0.020129, 6.965212, 3.347298], [-0.014753, 4.340485, 4.568064], [-0.001964, 7.134591, 14.203869], [1.952442, 8.85117, 13.620165], [5.859161, 6.184844, 12.638717], [-0.004228, 7.979407, 11.7161], [-0.004839, 5.348656, 10.899016], [5.856437, 7.098492, 10.002558], [-0.006586, 8.848328, 9.1061], [-0.007198, 6.217576, 8.289016], [1.945613, 8.01214, 7.3664], [5.852332, 5.345814, 6.384951], [-0.009462, 7.062393, 5.801248]]}, "relaxed_by_dft_angstrom": {"symbols": ["Pd", "Pd", "Pd", "Pd", "Pd", "Pd", "Pd", "Pd", "Pd", "Pd", "Pd", "Pd", "Pd", "Pd", "Pd", "Pd", "Pd", "Pd", "Pd", "Pd", "Pd", "Pd", "Pd", "Pd", "Pd", "Pd", "Pd", "Pd", "Pd", "Pd", "Pd", "Pd", "Pd", "Pd", "Pd", "Pd", "Pd", "Pd", "Pd", "Pd", "Pd", "Pd", "Pd", "Pd", "Pd", "Pd", "Pd", "Pd", "Pd", "Pd", "Pd", "Pd", "Pd", "Pd", "Pd", "Pd", "Pd", "Pd", "Pd", "Pd", "Pd", "Pd", "Pd", "Pd", "Pd", "Pd", "Pd", "Pd", "Pd", "Pd", "Pd", "Pd", "Pd", "Pd", "Pd", "Pd", "Pd", "Pd", "Pd", "Pd", "Pd", "Pd", "Pd", "Pd", "Pd", "Pd", "Pd", "Pd"], "cell": [[7.8162, 0.0, 0.0], [0.0, 8.738777, 0.0], [-1.921483, 1.092347, 19.982565]], "positions": [[0.003328, 1.117722, 15.437052], [1.962753, 2.862383, 16.657819], [0.008077, 4.580934, 17.268816], [0.009167, 1.916829, 18.228467], [1.964155, 3.718393, 19.146506], [5.872721, 1.090583, 19.993841], [1.932519, 1.739813, 0.858611], [3.887507, 3.541377, 1.77665], [3.888597, 0.877273, 2.736301], [1.933921, 2.595823, 3.347298], [1.939297, 8.709873, 4.568064], [1.952086, 2.765202, 14.203869], [3.906492, 4.481781, 13.620165], [-0.002989, 1.815455, 12.638717], [1.949822, 3.610019, 11.7161], [1.949211, 0.979267, 10.899016], [-0.005713, 2.729103, 10.002558], [1.947464, 4.47894, 9.1061], [1.946852, 1.848188, 8.289016], [3.899663, 3.642751, 7.3664], [-0.009818, 0.976425, 6.384951], [1.944588, 2.693004, 5.801248], [1.957378, 5.48711, 15.437052], [3.916803, 7.231772, 16.657819], [1.962127, 8.950322, 17.268816], [1.963217, 6.286218, 18.228467], [3.918205, 8.087782, 19.146506], [0.010571, 5.459971, 19.993841], [3.886569, 6.109202, 0.858611], [5.841557, 7.910766, 1.77665], [5.842647, 5.246661, 2.736301], [3.887971, 6.965212, 3.347298], [3.893347, 4.340485, 4.568064], [3.906136, 7.134591, 14.203869], [5.860542, 8.85117, 13.620165], [1.951061, 6.184844, 12.638717], [3.903872, 7.979407, 11.7161], [3.903261, 5.348656, 10.899016], [1.948337, 7.098492, 10.002558], [3.901514, 8.848328, 9.1061], [3.900902, 6.217576, 8.289016], [5.853713, 8.01214, 7.3664], [1.944232, 5.345814, 6.384951], [3.898638, 7.062393, 5.801248], [3.911428, 1.117722, 15.437052], [5.870853, 2.862383, 16.657819], [3.916177, 4.580934, 17.268816], [3.917267, 1.916829, 18.228467], [5.872255, 3.718393, 19.146506], [1.964621, 1.090583, 19.993841], [5.840619, 1.739813, 0.858611], [-0.020593, 3.541377, 1.77665], [-0.019503, 0.877273, 2.736301], [5.842021, 2.595823, 3.347298], [5.847397, 8.709873, 4.568064], [5.860186, 2.765202, 14.203869], [-0.001608, 4.481781, 13.620165], [3.905111, 1.815455, 12.638717], [5.857922, 3.610019, 11.7161], [5.857311, 0.979267, 10.899016], [3.902387, 2.729103, 10.002558], [5.855564, 4.47894, 9.1061], [5.854952, 1.848188, 8.289016], [-0.008437, 3.642751, 7.3664], [3.898282, 0.976425, 6.384951], [5.852688, 2.693004, 5.801248], [5.865478, 5.48711, 15.437052], [0.008703, 7.231772, 16.657819], [5.870227, 8.950322, 17.268816], [5.871317, 6.286218, 18.228467], [0.010105, 8.087782, 19.146506], [3.918671, 5.459971, 19.993841], [-0.021531, 6.109202, 0.858611], [1.933457, 7.910766, 1.77665], [1.934547, 5.246661, 2.736301], [-0.020129, 6.965212, 3.347298], [-0.014753, 4.340485, 4.568064], [-0.001964, 7.134591, 14.203869], [1.952442, 8.85117, 13.620165], [5.859161, 6.184844, 12.638717], [-0.004228, 7.979407, 11.7161], [-0.004839, 5.348656, 10.899016], [5.856437, 7.098492, 10.002558], [-0.006586, 8.848328, 9.1061], [-0.007198, 6.217576, 8.289016], [1.945613, 8.01214, 7.3664], [5.852332, 5.345814, 6.384951], [-0.009462, 7.062393, 5.801248]]}}, {"cell": "Σ5(210) tilt boundary with one Mg", "site": "in place of one Pd, 0.2 Å from site 3, 11 neighbours at 2.66–2.96 Å and the next at 3.51", "energy_from_the_grain_eV": -0.032, "k_mesh": [4, 4, 2], "energy_eV": -609678.9081579673, "stress_GPa": [[2.1702, -0.0068, 0.0586], [-0.0068, 2.0489, -0.0418], [0.0586, -0.0418, -0.436]], "total_site_moment_bohr_magnetons": 0.0, "start_made_by": "relaxation in the learned potential PET-OMat", "start_angstrom": {"symbols": ["Pd", "Pd", "Pd", "Pd", "Pd", "Pd", "Pd", "Pd", "Pd", "Pd", "Pd", "Pd", "Mg", "Pd", "Pd", "Pd", "Pd", "Pd", "Pd", "Pd", "Pd", "Pd", "Pd", "Pd", "Pd", "Pd", "Pd", "Pd", "Pd", "Pd", "Pd", "Pd", "Pd", "Pd", "Pd", "Pd", "Pd", "Pd", "Pd", "Pd", "Pd", "Pd", "Pd", "Pd", "Pd", "Pd", "Pd", "Pd", "Pd", "Pd", "Pd", "Pd", "Pd", "Pd", "Pd", "Pd", "Pd", "Pd", "Pd", "Pd", "Pd", "Pd", "Pd", "Pd", "Pd", "Pd", "Pd", "Pd", "Pd", "Pd", "Pd", "Pd", "Pd", "Pd", "Pd", "Pd", "Pd", "Pd", "Pd", "Pd", "Pd", "Pd", "Pd", "Pd", "Pd", "Pd", "Pd", "Pd"], "cell": [[7.8162, 0.0, 0.0], [0.0, 8.738777, 0.0], [-1.921483, 1.092347, 19.982565]], "positions": [[0.003259, 1.074544, 15.455438], [1.962251, 2.924626, 16.658863], [0.007888, 4.640904, 17.286448], [0.008743, 1.97639, 18.228823], [1.967273, 3.780928, 19.151279], [5.87244, 1.152957, 19.999882], [1.932919, 1.799335, 0.859721], [3.888644, 3.600339, 1.778988], [3.888893, 0.933683, 2.745523], [1.934797, 2.650778, 3.346794], [1.938296, 8.719607, 4.57392], [1.910107, 2.703188, 14.206863], [3.907278, 4.41412, 13.760139], [-0.003423, 1.761754, 12.61402], [1.951649, 3.567749, 11.72712], [1.959996, 0.936155, 10.896102], [-0.005775, 2.679815, 9.992138], [1.952594, 4.431834, 9.116811], [1.951553, 1.804356, 8.286751], [3.899196, 3.599621, 7.366829], [-0.009984, 0.93525, 6.394792], [1.942907, 2.65403, 5.801182], [1.924851, 5.50227, 15.440496], [3.915893, 7.29839, 16.645589], [1.973625, 9.013693, 17.287333], [1.967458, 6.347378, 18.226726], [3.918967, 8.148594, 19.148075], [0.011053, 5.521884, 19.996761], [3.889236, 6.168473, 0.860047], [5.842862, 7.969008, 1.781664], [5.842881, 5.303614, 2.744727], [3.887526, 7.019994, 3.348028], [3.892421, 4.35007, 4.572513], [3.904288, 7.066646, 14.19981], [5.847033, 8.799845, 13.624794], [1.952591, 6.135155, 12.64464], [3.904082, 7.927265, 11.722361], [3.903621, 5.291533, 10.928881], [1.953953, 7.048749, 10.010068], [3.901739, 8.80192, 9.107939], [3.900774, 6.173341, 8.290471], [5.852389, 7.967711, 7.370293], [1.944148, 5.304812, 6.398333], [3.898599, 7.019576, 5.801537], [3.909558, 1.182769, 15.438312], [5.870743, 2.925557, 16.658881], [3.915373, 4.648195, 17.253638], [3.917465, 1.987299, 18.234912], [5.87016, 3.781288, 19.15095], [1.966351, 1.152996, 20.000985], [5.841642, 1.798834, 0.864639], [-0.020813, 3.600284, 1.779603], [-0.019109, 0.933878, 2.745508], [5.842227, 2.651234, 3.349515], [5.848485, 8.717858, 4.573795], [5.900628, 2.700525, 14.20734], [-0.00373, 4.441143, 13.625825], [3.905135, 1.789286, 12.651329], [5.85565, 3.5685, 11.727951], [5.846882, 0.93609, 10.897039], [3.902751, 2.686599, 10.010258], [5.850767, 4.432247, 9.116339], [5.850401, 1.8044, 8.28765], [-0.008489, 3.601101, 7.369222], [3.897736, 0.934809, 6.390135], [5.852972, 2.653184, 5.802917], [5.894865, 5.505949, 15.44135], [0.008838, 7.298402, 16.668015], [5.858002, 9.013366, 17.285289], [5.866489, 6.347877, 18.226781], [0.010241, 8.149226, 19.15419], [3.91954, 5.519949, 19.995632], [-0.022857, 6.168416, 0.861145], [1.93283, 7.970124, 1.780295], [1.935013, 5.303355, 2.741435], [-0.01881, 7.018752, 3.352005], [-0.014104, 4.350839, 4.573341], [-0.00122, 7.099524, 14.204613], [1.964792, 8.801382, 13.621343], [5.857294, 6.136902, 12.644918], [-0.004103, 7.943547, 11.709775], [-0.004829, 5.300532, 10.908983], [5.851656, 7.04888, 10.009814], [-0.00654, 8.802635, 9.107392], [-0.006932, 6.171467, 8.300263], [1.946525, 7.967397, 7.370097], [5.851884, 5.303946, 6.397959], [-0.010472, 7.020414, 5.80858]]}, "relaxed_by_dft_angstrom": {"symbols": ["Pd", "Pd", "Pd", "Pd", "Pd", "Pd", "Pd", "Pd", "Pd", "Pd", "Pd", "Pd", "Mg", "Pd", "Pd", "Pd", "Pd", "Pd", "Pd", "Pd", "Pd", "Pd", "Pd", "Pd", "Pd", "Pd", "Pd", "Pd", "Pd", "Pd", "Pd", "Pd", "Pd", "Pd", "Pd", "Pd", "Pd", "Pd", "Pd", "Pd", "Pd", "Pd", "Pd", "Pd", "Pd", "Pd", "Pd", "Pd", "Pd", "Pd", "Pd", "Pd", "Pd", "Pd", "Pd", "Pd", "Pd", "Pd", "Pd", "Pd", "Pd", "Pd", "Pd", "Pd", "Pd", "Pd", "Pd", "Pd", "Pd", "Pd", "Pd", "Pd", "Pd", "Pd", "Pd", "Pd", "Pd", "Pd", "Pd", "Pd", "Pd", "Pd", "Pd", "Pd", "Pd", "Pd", "Pd", "Pd"], "cell": [[7.8162, 0.0, 0.0], [0.0, 8.738777, 0.0], [-1.921483, 1.092347, 19.982565]], "positions": [[0.002176, 1.069135, 15.452839], [1.962103, 2.924043, 16.655787], [0.007414, 4.641114, 17.278276], [0.008747, 1.977601, 18.228412], [1.963747, 3.781392, 19.149946], [5.870243, 1.155315, 20.001047], [1.932137, 1.800877, 0.860922], [3.888499, 3.603537, 1.778818], [3.88829, 0.936072, 2.753874], [1.934363, 2.652885, 3.345979], [1.938506, 8.714086, 4.573737], [1.916518, 2.699859, 14.201661], [3.906586, 4.412406, 13.761796], [-0.003256, 1.767291, 12.6099], [1.951993, 3.564607, 11.722338], [1.960286, 0.931974, 10.897947], [-0.005621, 2.681648, 9.988577], [1.952955, 4.440185, 9.111739], [1.951689, 1.810251, 8.288019], [3.900238, 3.603124, 7.366741], [-0.008816, 0.933989, 6.383604], [1.944647, 2.652476, 5.80554], [1.929708, 5.497776, 15.440967], [3.916523, 7.295936, 16.652083], [1.973709, 9.014594, 17.284765], [1.965598, 6.347355, 18.226949], [3.917897, 8.149642, 19.14816], [0.010243, 5.524142, 19.996628], [3.888642, 6.170398, 0.860445], [5.843201, 7.97371, 1.78144], [5.842591, 5.306085, 2.751948], [3.888192, 7.022498, 3.346792], [3.893467, 4.347248, 4.571002], [3.905288, 7.06124, 14.201798], [5.850817, 8.79869, 13.628372], [1.957399, 6.128498, 12.646854], [3.903245, 7.926064, 11.723121], [3.903114, 5.282619, 10.932946], [1.954873, 7.048475, 10.01643], [3.901725, 8.8095, 9.104966], [3.901564, 6.176846, 8.294933], [5.851785, 7.971182, 7.373614], [1.945732, 5.305146, 6.386985], [3.9, 7.018927, 5.805655], [3.910089, 1.164699, 15.436297], [5.870688, 2.924326, 16.655625], [3.915233, 4.647208, 17.26022], [3.916861, 1.988216, 18.232163], [5.872133, 3.78164, 19.14964], [1.966826, 1.155346, 20.001902], [5.840971, 1.802468, 0.863459], [-0.021224, 3.604015, 1.77972], [-0.018539, 0.936247, 2.754142], [5.841954, 2.652445, 3.348042], [5.849769, 8.715269, 4.573947], [5.89466, 2.698829, 14.201552], [-0.002751, 4.435163, 13.622425], [3.904389, 1.790483, 12.646603], [5.854932, 3.564363, 11.722503], [5.845656, 0.931878, 10.898131], [3.902415, 2.686624, 10.007976], [5.85053, 4.439881, 9.111741], [5.850971, 1.81003, 8.288362], [-0.00759, 3.607364, 7.367736], [3.898981, 0.934948, 6.377892], [5.855252, 2.652815, 5.806842], [5.890155, 5.498475, 15.441876], [0.007946, 7.303276, 16.670433], [5.857111, 9.014937, 17.284303], [5.867976, 6.347706, 18.227664], [0.009761, 8.152044, 19.156043], [3.918702, 5.521118, 19.996688], [-0.023675, 6.170483, 0.861609], [1.932309, 7.97289, 1.779789], [1.93523, 5.305839, 2.749292], [-0.019851, 7.020307, 3.352556], [-0.013251, 4.350451, 4.573117], [-0.002726, 7.081444, 14.2026], [1.960349, 8.798938, 13.628862], [5.851374, 6.12832, 12.646994], [-0.004696, 7.942344, 11.710099], [-0.005236, 5.295865, 10.912852], [5.849787, 7.048553, 10.01657], [-0.00634, 8.809415, 9.104694], [-0.00688, 6.179303, 8.306075], [1.949, 7.971068, 7.373702], [5.852639, 5.305174, 6.386562], [-0.008268, 7.020195, 5.81582]]}}, {"cell": "Σ5(210) tilt boundary with one Mg", "site": "in place of one Pd, 0.0 Å from site 4, 12 neighbours at 2.83–2.97 Å and the next at 3.82", "energy_from_the_grain_eV": -0.022, "k_mesh": [4, 4, 2], "energy_eV": -609678.897807518, "stress_GPa": [[2.1283, -0.0073, 0.0556], [-0.0073, 2.0323, 0.001], [0.0556, 0.001, -0.6512]], "total_site_moment_bohr_magnetons": 0.0, "start_made_by": "relaxation in the learned potential PET-OMat", "start_angstrom": {"symbols": ["Pd", "Pd", "Pd", "Pd", "Pd", "Pd", "Pd", "Pd", "Pd", "Pd", "Pd", "Pd", "Pd", "Pd", "Pd", "Pd", "Pd", "Pd", "Pd", "Pd", "Pd", "Pd", "Pd", "Pd", "Pd", "Pd", "Pd", "Pd", "Pd", "Pd", "Pd", "Pd", "Pd", "Pd", "Pd", "Pd", "Pd", "Pd", "Pd", "Pd", "Pd", "Pd", "Pd", "Pd", "Pd", "Pd", "Pd", "Pd", "Pd", "Pd", "Pd", "Pd", "Pd", "Pd", "Pd", "Pd", "Pd", "Pd", "Pd", "Pd", "Pd", "Pd", "Pd", "Pd", "Pd", "Pd", "Mg", "Pd", "Pd", "Pd", "Pd", "Pd", "Pd", "Pd", "Pd", "Pd", "Pd", "Pd", "Pd", "Pd", "Pd", "Pd", "Pd", "Pd", "Pd", "Pd", "Pd", "Pd"], "cell": [[7.8162, 0.0, 0.0], [0.0, 8.738777, 0.0], [-1.921483, 1.092347, 19.982565]], "positions": [[-0.001221, 1.114509, 15.442729], [1.963359, 2.862456, 16.66978], [0.002089, 4.567262, 17.289507], [0.005329, 1.908477, 18.241507], [1.964364, 3.697598, 19.17667], [5.873477, 1.075655, 19.999261], [1.925915, 1.725493, 0.874891], [3.887525, 3.530939, 1.791096], [3.888357, 0.866918, 2.741835], [1.934801, 2.585959, 3.35915], [1.940276, 8.713443, 4.572976], [1.950554, 2.786002, 14.209261], [3.907587, 4.493697, 13.607726], [-0.008296, 1.834056, 12.640224], [1.949533, 3.616702, 11.703059], [1.949246, 0.992849, 10.897315], [-0.010517, 2.742373, 10.001643], [1.947495, 4.494626, 9.104863], [1.947305, 1.863909, 8.293879], [3.900689, 3.660924, 7.3697], [-0.009044, 0.994882, 6.385542], [1.944374, 2.711403, 5.810093], [1.956304, 5.483739, 15.442629], [3.888906, 7.218315, 16.669725], [1.961028, 8.965479, 17.28749], [1.9631, 6.26241, 18.246048], [3.920886, 8.074566, 19.154583], [0.007508, 5.447765, 20.007171], [3.887098, 6.096422, 0.866472], [5.843929, 7.897538, 1.785666], [5.84284, 5.236615, 2.745807], [3.88925, 6.955988, 3.353669], [3.893397, 4.343686, 4.574858], [3.877637, 7.146406, 14.199985], [5.859211, 8.842262, 13.632207], [1.95026, 6.190931, 12.630536], [3.906995, 7.994364, 11.718828], [3.907499, 5.363509, 10.896698], [1.948545, 7.112875, 10.00584], [3.902912, 8.86321, 9.10752], [3.901393, 6.234364, 8.290691], [5.853156, 8.030411, 7.366274], [1.944342, 5.364347, 6.385989], [3.897124, 7.079748, 5.805435], [3.914889, 1.113619, 15.443512], [5.869923, 2.84262, 16.674294], [3.922021, 4.568045, 17.290079], [3.920826, 1.908313, 18.241692], [5.872829, 3.71026, 19.159021], [1.965275, 1.077151, 20.008218], [5.848431, 1.725557, 0.874383], [-0.020229, 3.531893, 1.792595], [-0.018836, 0.866041, 2.746043], [5.841667, 2.585059, 3.358141], [5.846538, 8.713537, 4.572901], [5.859103, 2.770201, 14.207323], [-0.004852, 4.494444, 13.607993], [3.909424, 1.834865, 12.640042], [5.857973, 3.627998, 11.719702], [5.857371, 0.992785, 10.903548], [3.907789, 2.742776, 10.001783], [5.855983, 4.495712, 9.104065], [5.854972, 1.862394, 8.291682], [-0.008977, 3.660889, 7.369858], [3.897993, 0.994588, 6.385179], [5.852654, 2.71055, 5.808564], [5.864669, 5.469293, 15.440001], [0.034231, 7.217495, 16.670403], [5.869656, 8.914697, 17.264431], [5.87064, 6.275952, 18.222467], [0.008277, 8.074945, 19.15474], [3.923028, 5.447697, 20.007568], [-0.020791, 6.097967, 0.872021], [1.931795, 7.897257, 1.78636], [1.935119, 5.237661, 2.746152], [-0.020609, 6.953746, 3.358884], [-0.014721, 4.342698, 4.575447], [0.023714, 7.147578, 14.200177], [1.952382, 8.893291, 13.608925], [5.858654, 6.200474, 12.657317], [-0.007497, 7.994036, 11.718617], [-0.009223, 5.36345, 10.89705], [5.8566, 7.115415, 10.001264], [-0.007256, 8.863221, 9.107042], [-0.007296, 6.234668, 8.290919], [1.946673, 8.030405, 7.370958], [5.853041, 5.365059, 6.383239], [-0.008043, 7.081447, 5.808061]]}, "relaxed_by_dft_angstrom": {"symbols": ["Pd", "Pd", "Pd", "Pd", "Pd", "Pd", "Pd", "Pd", "Pd", "Pd", "Pd", "Pd", "Pd", "Pd", "Pd", "Pd", "Pd", "Pd", "Pd", "Pd", "Pd", "Pd", "Pd", "Pd", "Pd", "Pd", "Pd", "Pd", "Pd", "Pd", "Pd", "Pd", "Pd", "Pd", "Pd", "Pd", "Pd", "Pd", "Pd", "Pd", "Pd", "Pd", "Pd", "Pd", "Pd", "Pd", "Pd", "Pd", "Pd", "Pd", "Pd", "Pd", "Pd", "Pd", "Pd", "Pd", "Pd", "Pd", "Pd", "Pd", "Pd", "Pd", "Pd", "Pd", "Pd", "Pd", "Mg", "Pd", "Pd", "Pd", "Pd", "Pd", "Pd", "Pd", "Pd", "Pd", "Pd", "Pd", "Pd", "Pd", "Pd", "Pd", "Pd", "Pd", "Pd", "Pd", "Pd", "Pd"], "cell": [[7.8162, 0.0, 0.0], [0.0, 8.738777, 0.0], [-1.921483, 1.092347, 19.982565]], "positions": [[0.004189, 1.117511, 15.445708], [1.962762, 2.859947, 16.670403], [0.002715, 4.567467, 17.281743], [0.003234, 1.910418, 18.243892], [1.963953, 3.696382, 19.175767], [5.872678, 1.075461, 20.00216], [1.924638, 1.724541, 0.876718], [3.887736, 3.527971, 1.789562], [3.889223, 0.863448, 2.75345], [1.933457, 2.582401, 3.358882], [1.94076, 8.710666, 4.572631], [1.950622, 2.785427, 14.203544], [3.908481, 4.493951, 13.620845], [-0.009325, 1.831474, 12.637703], [1.949386, 3.609641, 11.697935], [1.948706, 0.985628, 10.897686], [-0.012092, 2.742582, 9.999674], [1.947653, 4.502641, 9.102695], [1.947499, 1.871813, 8.29565], [3.901686, 3.668437, 7.370439], [-0.008611, 0.997495, 6.373634], [1.945316, 2.715744, 5.814697], [1.956341, 5.476754, 15.440883], [3.890527, 7.218479, 16.668144], [1.961744, 8.964032, 17.291424], [1.963142, 6.259187, 18.241218], [3.921084, 8.075286, 19.152757], [0.007139, 5.446036, 20.003292], [3.886962, 6.094589, 0.863228], [5.843541, 7.896124, 1.786613], [5.842851, 5.233566, 2.750214], [3.888126, 6.951355, 3.352164], [3.892875, 4.34187, 4.571007], [3.878164, 7.147522, 14.196987], [5.859596, 8.845887, 13.641752], [1.950195, 6.182732, 12.633269], [3.907553, 7.988881, 11.716128], [3.90732, 5.355025, 10.902551], [1.948207, 7.112747, 10.009882], [3.902989, 8.87192, 9.104339], [3.9015, 6.242479, 8.295055], [5.853693, 8.035432, 7.370844], [1.944808, 5.367975, 6.378003], [3.897721, 7.08279, 5.810199], [3.90841, 1.117833, 15.445813], [5.871178, 2.847137, 16.671125], [3.921365, 4.567207, 17.281271], [3.923013, 1.910373, 18.243782], [5.872197, 3.710317, 19.158777], [1.964658, 1.078268, 20.012746], [5.848512, 1.724507, 0.87626], [-0.020246, 3.531401, 1.79131], [-0.019171, 0.862464, 2.755065], [5.842811, 2.582027, 3.357773], [5.847804, 8.707917, 4.573532], [5.858776, 2.771574, 14.204382], [-0.006044, 4.493672, 13.620512], [3.909727, 1.831756, 12.637722], [5.857382, 3.622071, 11.715812], [5.856979, 0.98583, 10.906025], [3.90856, 2.742642, 9.999798], [5.85555, 4.505091, 9.100901], [5.855062, 1.86989, 8.29293], [-0.009419, 3.668131, 7.371086], [3.898615, 0.997649, 6.372908], [5.853922, 2.715114, 5.812108], [5.864656, 5.473864, 15.43955], [0.034563, 7.218778, 16.668686], [5.86976, 8.91902, 17.262347], [5.871031, 6.27207, 18.213868], [0.007144, 8.07538, 19.153108], [3.922131, 5.445986, 20.003367], [-0.021755, 6.096046, 0.866307], [1.932022, 7.89612, 1.786286], [1.935437, 5.233817, 2.748302], [-0.019708, 6.94889, 3.356072], [-0.012426, 4.343019, 4.574368], [0.023591, 7.146972, 14.197449], [1.951477, 8.891976, 13.616128], [5.858305, 6.193721, 12.66349], [-0.009148, 7.988692, 11.716288], [-0.009607, 5.354849, 10.90283], [5.856304, 7.11413, 10.006684], [-0.007791, 8.871907, 9.10419], [-0.007141, 6.242562, 8.295503], [1.946698, 8.036775, 7.3751], [5.853212, 5.368918, 6.370429], [-0.006815, 7.084753, 5.812125]]}}, {"cell": "Σ5(210) tilt boundary with one Mg", "site": "in place of one Pd, 0.1 Å from site 8, with like sites only 2.73 Å apart, 12 neighbours at 2.64–2.86 Å and the next at 3.85", "energy_from_the_grain_eV": -0.01, "k_mesh": [4, 4, 2], "energy_eV": -609678.8852460675, "stress_GPa": [[2.3056, -0.0066, 0.0579], [-0.0066, 2.0457, 0.1228], [0.0579, 0.1228, -0.3161]], "total_site_moment_bohr_magnetons": 0.0, "start_made_by": "relaxation in the learned potential PET-OMat", "start_angstrom": {"symbols": ["Pd", "Pd", "Pd", "Pd", "Pd", "Pd", "Pd", "Pd", "Pd", "Pd", "Pd", "Pd", "Pd", "Pd", "Pd", "Pd", "Pd", "Pd", "Pd", "Pd", "Pd", "Pd", "Pd", "Pd", "Pd", "Pd", "Pd", "Pd", "Pd", "Pd", "Pd", "Pd", "Pd", "Pd", "Pd", "Pd", "Pd", "Pd", "Pd", "Pd", "Pd", "Pd", "Pd", "Pd", "Pd", "Pd", "Pd", "Pd", "Pd", "Pd", "Mg", "Pd", "Pd", "Pd", "Pd", "Pd", "Pd", "Pd", "Pd", "Pd", "Pd", "Pd", "Pd", "Pd", "Pd", "Pd", "Pd", "Pd", "Pd", "Pd", "Pd", "Pd", "Pd", "Pd", "Pd", "Pd", "Pd", "Pd", "Pd", "Pd", "Pd", "Pd", "Pd", "Pd", "Pd", "Pd", "Pd", "Pd"], "cell": [[7.8162, 0.0, 0.0], [0.0, 8.738777, 0.0], [-1.921483, 1.092347, 19.982565]], "positions": [[0.001705, 1.144462, 15.452725], [1.957869, 2.949611, 16.66131], [0.006781, 4.677402, 17.251055], [0.008924, 2.008428, 18.242094], [1.967142, 3.809702, 19.157621], [5.871948, 1.193058, 20.001482], [1.932517, 1.843313, 0.86762], [3.892356, 3.648986, 1.775605], [3.890155, 0.994975, 2.748316], [1.934658, 2.713822, 3.346354], [1.939058, 8.696334, 4.585078], [1.955012, 2.699113, 14.212228], [3.905523, 4.41581, 13.635214], [-0.002849, 1.746442, 12.646938], [1.949826, 3.537895, 11.723567], [1.948736, 0.901536, 10.907991], [-0.002817, 2.648718, 10.009676], [1.947613, 4.396266, 9.111909], [1.947248, 1.762946, 8.292925], [3.900258, 3.553645, 7.368714], [-0.005692, 0.882829, 6.402539], [1.944621, 2.60367, 5.800158], [1.965155, 5.511639, 15.442315], [3.91609, 7.312718, 16.656389], [1.963492, 9.038509, 17.280444], [1.966652, 6.371428, 18.230307], [3.918355, 8.196297, 19.143884], [0.010893, 5.555277, 20.001516], [3.891465, 6.212075, 0.858949], [5.841595, 8.0324, 1.770524], [5.842707, 5.355002, 2.755636], [3.89703, 7.086825, 3.343894], [3.895228, 4.345089, 4.573007], [3.906218, 7.073509, 14.206395], [5.86317, 8.784897, 13.636754], [1.950594, 6.115148, 12.642265], [3.904075, 7.906972, 11.720221], [3.903566, 5.271739, 10.905623], [1.948116, 7.017257, 10.006654], [3.900929, 8.764197, 9.113139], [3.90295, 6.1336, 8.292229], [5.853997, 7.926285, 7.365716], [1.944398, 5.257044, 6.399814], [3.904529, 6.968611, 5.798136], [3.911211, 1.1309, 15.439131], [5.875355, 2.948139, 16.661296], [3.916042, 4.662858, 17.288483], [3.91699, 2.016602, 18.233226], [5.868981, 3.809903, 19.157592], [1.965275, 1.192158, 20.00133], [5.840023, 1.829123, 0.849547], [-0.025542, 3.648713, 1.775797], [-0.021709, 0.995446, 2.748037], [5.841106, 2.732391, 3.341344], [5.846206, 8.739024, 4.559533], [5.856347, 2.700645, 14.211743], [-0.001196, 4.41314, 13.643299], [3.904741, 1.743903, 12.643053], [5.858444, 3.536747, 11.722775], [5.858431, 0.902646, 10.907051], [3.900414, 2.648769, 10.009464], [5.856291, 4.394985, 9.114107], [5.855158, 1.762522, 8.303082], [-0.008261, 3.553612, 7.369065], [3.894469, 0.883271, 6.402811], [5.853796, 2.588403, 5.813662], [5.855635, 5.509651, 15.441063], [0.009219, 7.320611, 16.653352], [5.867798, 9.037483, 17.281133], [5.867476, 6.372076, 18.230003], [0.010092, 8.161315, 19.141886], [3.918998, 5.55564, 20.003649], [-0.02577, 6.212085, 0.859104], [1.933442, 8.019, 1.773122], [1.934076, 5.376146, 2.763275], [-0.028936, 7.087118, 3.344075], [-0.017881, 4.344139, 4.573247], [-0.003735, 7.066702, 14.20804], [1.948695, 8.783786, 13.638753], [5.859166, 6.113834, 12.641826], [-0.003973, 7.907247, 11.721513], [-0.004539, 5.271031, 10.907915], [5.857453, 7.018431, 10.006874], [-0.005014, 8.764437, 9.112611], [-0.008649, 6.133492, 8.292345], [1.946103, 7.919065, 7.367571], [5.852621, 5.251638, 6.399802], [-0.014322, 6.968519, 5.798129]]}, "relaxed_by_dft_angstrom": {"symbols": ["Pd", "Pd", "Pd", "Pd", "Pd", "Pd", "Pd", "Pd", "Pd", "Pd", "Pd", "Pd", "Pd", "Pd", "Pd", "Pd", "Pd", "Pd", "Pd", "Pd", "Pd", "Pd", "Pd", "Pd", "Pd", "Pd", "Pd", "Pd", "Pd", "Pd", "Pd", "Pd", "Pd", "Pd", "Pd", "Pd", "Pd", "Pd", "Pd", "Pd", "Pd", "Pd", "Pd", "Pd", "Pd", "Pd", "Pd", "Pd", "Pd", "Pd", "Mg", "Pd", "Pd", "Pd", "Pd", "Pd", "Pd", "Pd", "Pd", "Pd", "Pd", "Pd", "Pd", "Pd", "Pd", "Pd", "Pd", "Pd", "Pd", "Pd", "Pd", "Pd", "Pd", "Pd", "Pd", "Pd", "Pd", "Pd", "Pd", "Pd", "Pd", "Pd", "Pd", "Pd", "Pd", "Pd", "Pd", "Pd"], "cell": [[7.8162, 0.0, 0.0], [0.0, 8.738777, 0.0], [-1.921483, 1.092347, 19.982565]], "positions": [[0.001902, 1.144808, 15.461983], [1.959343, 2.955499, 16.658219], [0.007396, 4.681431, 17.248527], [0.008852, 2.013231, 18.245358], [1.970198, 3.808743, 19.154799], [5.869556, 1.198249, 20.012885], [1.932388, 1.846137, 0.868889], [3.894299, 3.646307, 1.769005], [3.886901, 0.998753, 2.758814], [1.933957, 2.723661, 3.346226], [1.939697, 8.692704, 4.588051], [1.954517, 2.693393, 14.205741], [3.905584, 4.411202, 13.646744], [-0.003058, 1.736736, 12.645155], [1.948277, 3.527732, 11.718311], [1.948098, 0.891587, 10.911903], [-0.003807, 2.649093, 10.006633], [1.947585, 4.403474, 9.106343], [1.947314, 1.768627, 8.296534], [3.901933, 3.556868, 7.364433], [-0.005088, 0.881642, 6.392695], [1.946084, 2.599282, 5.804867], [1.96365, 5.513018, 15.443729], [3.91679, 7.32498, 16.657316], [1.964729, 9.047058, 17.291323], [1.966123, 6.374533, 18.227577], [3.91799, 8.199023, 19.148456], [0.010333, 5.55522, 19.997272], [3.896748, 6.212978, 0.857457], [5.841492, 8.04583, 1.776244], [5.842451, 5.359304, 2.750951], [3.897147, 7.087125, 3.343911], [3.8998, 4.348628, 4.566571], [3.90605, 7.066353, 14.203694], [5.863451, 8.779961, 13.65206], [1.950728, 6.105596, 12.640655], [3.903648, 7.896999, 11.717762], [3.90259, 5.261536, 10.908168], [1.947761, 7.016903, 10.006349], [3.90119, 8.772035, 9.110924], [3.903221, 6.138023, 8.295674], [5.854424, 7.93047, 7.365829], [1.945044, 5.253031, 6.386966], [3.901898, 6.964491, 5.806009], [3.910673, 1.131921, 15.443414], [5.874016, 2.955455, 16.657825], [3.915807, 4.671995, 17.283859], [3.91723, 2.024859, 18.239118], [5.865759, 3.808719, 19.154897], [1.96747, 1.198249, 20.012521], [5.840594, 1.828988, 0.845111], [-0.027346, 3.646289, 1.769224], [-0.018005, 0.998561, 2.759402], [5.841853, 2.729073, 3.327657], [5.847416, 8.725457, 4.566365], [5.856597, 2.693472, 14.205088], [-0.002183, 4.408839, 13.656669], [3.9043, 1.734308, 12.641153], [5.85866, 3.526886, 11.718028], [5.858035, 0.893388, 10.909249], [3.9006, 2.649067, 10.007141], [5.856103, 4.40248, 9.110111], [5.855411, 1.768838, 8.30188], [-0.009132, 3.557217, 7.363805], [3.895177, 0.881774, 6.392885], [5.854264, 2.58468, 5.80534], [5.856945, 5.512479, 15.443488], [0.008634, 7.330874, 16.653222], [5.866825, 9.047108, 17.291909], [5.867873, 6.374474, 18.227612], [0.009843, 8.163722, 19.146436], [3.918586, 5.549174, 19.9986], [-0.032199, 6.213109, 0.85755], [1.933477, 8.018945, 1.775322], [1.93464, 5.375288, 2.752985], [-0.029178, 7.086764, 3.343929], [-0.021062, 4.34881, 4.566492], [-0.003246, 7.061, 14.204335], [1.94794, 8.779328, 13.654668], [5.858581, 6.10494, 12.639581], [-0.004957, 7.897368, 11.71839], [-0.004488, 5.261162, 10.910497], [5.857076, 7.018204, 10.006182], [-0.005669, 8.772022, 9.110255], [-0.008634, 6.137849, 8.295728], [1.946345, 7.922907, 7.370127], [5.852832, 5.250239, 6.388674], [-0.010325, 6.964288, 5.805914]]}}, {"cell": "Σ5(210) tilt boundary with one Mg", "site": "interstitial, 11 neighbours at 2.42–3.25 Å and the next at 3.84", "energy_from_the_grain_eV": 0.414, "k_mesh": [4, 4, 2], "energy_eV": -616664.1190190584, "stress_GPa": [[0.6778, -0.007, 0.0655], [-0.007, 0.5953, -0.029], [0.0655, -0.029, -2.3076]], "total_site_moment_bohr_magnetons": 0.0, "start_made_by": "relaxation in the learned potential PET-OMat", "start_angstrom": {"symbols": ["Pd", "Pd", "Pd", "Pd", "Pd", "Pd", "Pd", "Pd", "Pd", "Pd", "Pd", "Pd", "Pd", "Pd", "Pd", "Pd", "Pd", "Pd", "Pd", "Pd", "Pd", "Pd", "Pd", "Pd", "Pd", "Pd", "Pd", "Pd", "Pd", "Pd", "Pd", "Pd", "Pd", "Pd", "Pd", "Pd", "Pd", "Pd", "Pd", "Pd", "Pd", "Pd", "Pd", "Pd", "Pd", "Pd", "Pd", "Pd", "Pd", "Pd", "Pd", "Pd", "Pd", "Pd", "Pd", "Pd", "Pd", "Pd", "Pd", "Pd", "Pd", "Pd", "Pd", "Pd", "Pd", "Pd", "Pd", "Pd", "Pd", "Pd", "Pd", "Pd", "Pd", "Pd", "Pd", "Pd", "Pd", "Pd", "Pd", "Pd", "Pd", "Pd", "Pd", "Pd", "Pd", "Pd", "Pd", "Pd", "Mg"], "cell": [[7.8162, 0.0, 0.0], [0.0, 8.738777, 0.0], [-1.921483, 1.092347, 19.982565]], "positions": [[-0.00466, 0.856185, 15.411132], [2.140225, 2.835904, 16.711108], [0.000984, 4.635823, 17.598358], [0.000431, 1.934786, 18.184286], [1.983528, 3.719758, 19.21964], [5.890833, 1.083028, 20.023461], [1.924429, 1.749003, 0.870579], [3.885363, 3.560803, 1.83928], [3.877255, 0.894134, 2.749391], [1.925782, 2.602378, 3.361831], [1.933208, 8.743249, 4.572305], [2.067788, 2.736584, 14.16877], [3.89957, 4.524106, 13.550488], [-0.009404, 1.825302, 12.666086], [1.969316, 3.610676, 11.660545], [1.922338, 0.978144, 10.875824], [-0.010797, 2.746497, 9.997933], [1.944637, 4.507217, 9.063386], [1.933682, 1.875731, 8.283024], [3.889648, 3.682282, 7.35636], [-0.016129, 1.026307, 6.376658], [1.936069, 2.737188, 5.808017], [1.959663, 5.426067, 15.447804], [3.908809, 7.240799, 16.667725], [1.944216, 8.935963, 17.292609], [1.976732, 6.319004, 18.299481], [3.909791, 8.06543, 19.187066], [0.003883, 5.495899, 20.142387], [3.877347, 6.125536, 0.910141], [5.832945, 7.921005, 1.794056], [5.834732, 5.269636, 2.797422], [3.885509, 6.99506, 3.367541], [3.892601, 4.36, 4.592725], [3.898491, 7.131792, 14.206296], [5.855368, 8.830303, 13.584012], [1.966947, 6.209624, 12.585349], [3.897384, 7.970793, 11.688196], [3.896587, 5.363385, 10.8377], [1.942594, 7.124724, 9.965111], [3.894207, 8.87348, 9.089591], [3.893696, 6.253513, 8.260433], [5.84616, 8.060336, 7.352166], [1.936487, 5.397088, 6.351848], [3.891582, 7.118817, 5.804185], [3.903065, 1.034905, 15.426027], [5.67121, 2.831566, 16.711877], [3.90812, 4.652753, 17.366142], [3.906888, 1.851367, 18.361189], [5.837015, 3.719208, 19.219022], [1.930437, 1.083169, 20.023589], [5.833294, 1.740884, 0.915917], [-0.034054, 3.56131, 1.838841], [-0.023917, 0.893541, 2.749905], [5.83433, 2.603766, 3.382188], [5.838257, 8.745607, 4.5718], [5.732037, 2.739017, 14.169047], [-0.010754, 4.520851, 13.304685], [3.898992, 1.773443, 12.546739], [5.825093, 3.61004, 11.659059], [5.871903, 0.977223, 10.876788], [3.894679, 2.738629, 9.963009], [5.845091, 4.505651, 9.063482], [5.85526, 1.874392, 8.289916], [-0.012328, 3.680702, 7.364285], [3.890551, 1.026516, 6.378759], [5.846189, 2.738753, 5.824371], [5.847904, 5.426418, 15.44752], [0.000242, 7.14679, 16.674559], [5.8709, 8.934792, 17.294772], [5.841883, 6.317765, 18.298998], [0.002659, 8.090919, 19.1562], [3.910949, 5.471967, 20.080909], [-0.027317, 6.125005, 0.907391], [1.925963, 7.918826, 1.800805], [1.927309, 5.27296, 2.830585], [-0.03355, 6.993843, 3.362437], [-0.028915, 4.359468, 4.593459], [-0.008848, 7.055249, 14.19727], [1.943851, 8.829735, 13.582462], [5.828921, 6.210225, 12.585041], [-0.010702, 7.979833, 11.712473], [-0.011856, 5.386456, 10.777743], [5.8492, 7.124682, 9.964341], [-0.012021, 8.868834, 9.090746], [-0.013445, 6.256957, 8.240643], [1.939454, 8.05836, 7.351672], [5.845779, 5.39863, 6.361787], [-0.017288, 7.123951, 5.796461], [-0.005899, 3.438287, 15.486934]]}, "relaxed_by_dft_angstrom": {"symbols": ["Pd", "Pd", "Pd", "Pd", "Pd", "Pd", "Pd", "Pd", "Pd", "Pd", "Pd", "Pd", "Pd", "Pd", "Pd", "Pd", "Pd", "Pd", "Pd", "Pd", "Pd", "Pd", "Pd", "Pd", "Pd", "Pd", "Pd", "Pd", "Pd", "Pd", "Pd", "Pd", "Pd", "Pd", "Pd", "Pd", "Pd", "Pd", "Pd", "Pd", "Pd", "Pd", "Pd", "Pd", "Pd", "Pd", "Pd", "Pd", "Pd", "Pd", "Pd", "Pd", "Pd", "Pd", "Pd", "Pd", "Pd", "Pd", "Pd", "Pd", "Pd", "Pd", "Pd", "Pd", "Pd", "Pd", "Pd", "Pd", "Pd", "Pd", "Pd", "Pd", "Pd", "Pd", "Pd", "Pd", "Pd", "Pd", "Pd", "Pd", "Pd", "Pd", "Pd", "Pd", "Pd", "Pd", "Pd", "Pd", "Mg"], "cell": [[7.8162, 0.0, 0.0], [0.0, 8.738777, 0.0], [-1.921483, 1.092347, 19.982565]], "positions": [[-0.00632, 0.871866, 15.413811], [2.126581, 2.82936, 16.706946], [0.00105, 4.635186, 17.584577], [3.7e-05, 1.934414, 18.186766], [1.981349, 3.724894, 19.215959], [5.887533, 1.083687, 20.01987], [1.924097, 1.748418, 0.86669], [3.88491, 3.561268, 1.837488], [3.878284, 0.892046, 2.753202], [1.926278, 2.60033, 3.359311], [1.933979, 8.744654, 4.570869], [2.059271, 2.735395, 14.165524], [3.898998, 4.517643, 13.560696], [-0.009703, 1.819091, 12.666081], [1.967818, 3.609487, 11.656951], [1.924019, 0.971141, 10.884624], [-0.011189, 2.745717, 10.001613], [1.944986, 4.516508, 9.059017], [1.934014, 1.88356, 8.288604], [3.890211, 3.687669, 7.358141], [-0.016089, 1.023267, 6.368897], [1.936614, 2.735182, 5.812216], [1.95339, 5.430686, 15.449618], [3.908228, 7.233827, 16.668778], [1.946307, 8.929847, 17.292502], [1.97509, 6.317074, 18.299249], [3.90942, 8.068773, 19.180629], [0.003036, 5.494689, 20.13905], [3.878381, 6.124608, 0.908758], [5.832951, 7.920395, 1.791845], [5.83548, 5.27001, 2.808137], [3.883714, 6.994615, 3.365036], [3.893118, 4.356901, 4.590006], [3.898471, 7.124408, 14.202775], [5.850715, 8.825228, 13.59737], [1.965626, 6.204437, 12.586224], [3.896797, 7.965962, 11.69051], [3.896038, 5.358089, 10.838872], [1.942823, 7.124027, 9.967873], [3.894208, 8.881129, 9.090586], [3.893688, 6.263726, 8.262491], [5.848082, 8.065194, 7.355685], [1.938478, 5.395708, 6.340318], [3.892852, 7.118873, 5.807533], [3.903297, 1.038204, 15.430656], [5.686947, 2.828159, 16.708039], [3.907157, 4.642895, 17.360818], [3.907608, 1.857769, 18.351648], [5.8385, 3.724894, 19.216019], [1.932452, 1.083632, 20.019542], [5.832493, 1.740765, 0.91034], [-0.033535, 3.561627, 1.837851], [-0.024385, 0.892347, 2.753872], [5.833851, 2.601584, 3.378285], [5.839449, 8.747048, 4.569283], [5.740801, 2.737053, 14.166125], [-0.010268, 4.517686, 13.310957], [3.898772, 1.771002, 12.552179], [5.825765, 3.609366, 11.656249], [5.869616, 0.970547, 10.885043], [3.894571, 2.739043, 9.967038], [5.844504, 4.515177, 9.059402], [5.855329, 1.882342, 8.294662], [-0.011938, 3.686682, 7.367042], [3.89194, 1.025169, 6.372659], [5.848455, 2.738141, 5.826868], [5.852602, 5.43013, 15.448063], [-7.4e-05, 7.153793, 16.674571], [5.867746, 8.929272, 17.294537], [5.842578, 6.315702, 18.298097], [0.00169, 8.089028, 19.154613], [3.910427, 5.474451, 20.081718], [-0.029444, 6.123935, 0.906272], [1.926151, 7.921039, 1.79575], [1.927408, 5.273183, 2.838471], [-0.0314, 6.994882, 3.359946], [-0.027581, 4.357293, 4.592378], [-0.009527, 7.060584, 14.193266], [1.947513, 8.824718, 13.597047], [5.829721, 6.205093, 12.585536], [-0.010776, 7.973355, 11.713047], [-0.012069, 5.378532, 10.780067], [5.84835, 7.123978, 9.967533], [-0.012152, 8.87813, 9.093984], [-0.012972, 6.266697, 8.24457], [1.938467, 8.06376, 7.354968], [5.845065, 5.397965, 6.350961], [-0.015912, 7.119316, 5.79976], [-0.00446, 3.441624, 15.482719]]}}, {"cell": "clean Σ9(221) tilt boundary", "k_mesh": [4, 4, 2], "energy_eV": -670623.1949823946, "stress_GPa": [[1.4037, -0.0, 0.0], [-0.0, 0.1951, 0.0384], [0.0, 0.0384, -0.5038]], "total_site_moment_bohr_magnetons": 0.0, "start_made_by": "relaxation in the learned potential PET-OMat", "start_angstrom": {"symbols": ["Pd", "Pd", "Pd", "Pd", "Pd", "Pd", "Pd", "Pd", "Pd", "Pd", "Pd", "Pd", "Pd", "Pd", "Pd", "Pd", "Pd", "Pd", "Pd", "Pd", "Pd", "Pd", "Pd", "Pd", "Pd", "Pd", "Pd", "Pd", "Pd", "Pd", "Pd", "Pd", "Pd", "Pd", "Pd", "Pd", "Pd", "Pd", "Pd", "Pd", "Pd", "Pd", "Pd", "Pd", "Pd", "Pd", "Pd", "Pd", "Pd", "Pd", "Pd", "Pd", "Pd", "Pd", "Pd", "Pd", "Pd", "Pd", "Pd", "Pd", "Pd", "Pd", "Pd", "Pd", "Pd", "Pd", "Pd", "Pd", "Pd", "Pd", "Pd", "Pd", "Pd", "Pd", "Pd", "Pd", "Pd", "Pd", "Pd", "Pd", "Pd", "Pd", "Pd", "Pd", "Pd", "Pd", "Pd", "Pd", "Pd", "Pd", "Pd", "Pd", "Pd", "Pd", "Pd", "Pd"], "cell": [[8.290332, -0.0, -0.0], [0.0, 8.290332, -0.0], [-0.0, -0.829033, 21.45435]], "positions": [[0.69527, 4.89909, 16.166344], [2.076992, 0.810396, 17.327598], [0.69527, 3.049759, 17.936848], [2.076992, 5.432188, 18.452861], [0.69527, -0.615009, 19.150473], [2.076992, 1.679706, 19.903802], [0.69527, 4.024888, 20.475578], [2.076992, 6.334565, 21.094363], [0.69527, 1.134048, 0.386601], [2.076992, 3.443725, 1.005386], [0.69527, 5.788907, 1.577162], [2.076992, 8.083622, 2.330491], [0.69527, 2.036425, 3.028103], [2.076992, 4.418855, 3.544117], [0.69527, 6.658217, 4.153366], [2.076992, 2.569524, 5.31462], [2.076992, 7.167087, 15.620691], [0.69527, 1.235042, 15.027738], [2.076992, 3.478372, 14.340976], [0.69527, 5.801239, 13.632337], [2.076992, -0.168265, 13.031997], [0.69527, 2.124905, 12.386437], [2.076992, 4.421318, 11.703993], [0.69527, 6.730437, 11.05559], [2.076992, 0.738176, 10.425375], [0.69527, 3.047296, 9.776971], [2.076992, 5.343708, 9.094527], [0.69527, 7.636878, 8.448967], [2.076992, 1.667375, 7.848627], [0.69527, 3.990242, 7.139988], [2.076992, 6.233572, 6.453226], [0.69527, 0.301526, 5.860273], [3.458714, 4.89909, 16.166344], [4.840436, 0.810396, 17.327598], [3.458714, 3.049759, 17.936848], [4.840436, 5.432188, 18.452861], [3.458714, -0.615009, 19.150473], [4.840436, 1.679706, 19.903802], [3.458714, 4.024888, 20.475578], [4.840436, 6.334565, 21.094363], [3.458714, 1.134048, 0.386601], [4.840436, 3.443725, 1.005386], [3.458714, 5.788907, 1.577162], [4.840436, 8.083622, 2.330491], [3.458714, 2.036425, 3.028103], [4.840436, 4.418855, 3.544117], [3.458714, 6.658217, 4.153366], [4.840436, 2.569524, 5.31462], [4.840436, 7.167087, 15.620691], [3.458714, 1.235042, 15.027738], [4.840436, 3.478372, 14.340976], [3.458714, 5.801239, 13.632337], [4.840436, -0.168265, 13.031997], [3.458714, 2.124905, 12.386437], [4.840436, 4.421318, 11.703993], [3.458714, 6.730437, 11.05559], [4.840436, 0.738176, 10.425375], [3.458714, 3.047296, 9.776971], [4.840436, 5.343708, 9.094527], [3.458714, 7.636878, 8.448967], [4.840436, 1.667375, 7.848627], [3.458714, 3.990242, 7.139988], [4.840436, 6.233572, 6.453226], [3.458714, 0.301526, 5.860273], [6.222158, 4.89909, 16.166344], [7.60388, 0.810396, 17.327598], [6.222158, 3.049759, 17.936848], [7.60388, 5.432188, 18.452861], [6.222158, -0.615009, 19.150473], [7.60388, 1.679706, 19.903802], [6.222158, 4.024888, 20.475578], [7.60388, 6.334565, 21.094363], [6.222158, 1.134048, 0.386601], [7.60388, 3.443725, 1.005386], [6.222158, 5.788907, 1.577162], [7.60388, 8.083622, 2.330491], [6.222158, 2.036425, 3.028103], [7.60388, 4.418855, 3.544117], [6.222158, 6.658217, 4.153366], [7.60388, 2.569524, 5.31462], [7.60388, 7.167087, 15.620691], [6.222158, 1.235042, 15.027738], [7.60388, 3.478372, 14.340976], [6.222158, 5.801239, 13.632337], [7.60388, -0.168265, 13.031997], [6.222158, 2.124905, 12.386437], [7.60388, 4.421318, 11.703993], [6.222158, 6.730437, 11.05559], [7.60388, 0.738176, 10.425375], [6.222158, 3.047296, 9.776971], [7.60388, 5.343708, 9.094527], [6.222158, 7.636878, 8.448967], [7.60388, 1.667375, 7.848627], [6.222158, 3.990242, 7.139988], [7.60388, 6.233572, 6.453226], [6.222158, 0.301526, 5.860273]]}, "relaxed_by_dft_angstrom": {"symbols": ["Pd", "Pd", "Pd", "Pd", "Pd", "Pd", "Pd", "Pd", "Pd", "Pd", "Pd", "Pd", "Pd", "Pd", "Pd", "Pd", "Pd", "Pd", "Pd", "Pd", "Pd", "Pd", "Pd", "Pd", "Pd", "Pd", "Pd", "Pd", "Pd", "Pd", "Pd", "Pd", "Pd", "Pd", "Pd", "Pd", "Pd", "Pd", "Pd", "Pd", "Pd", "Pd", "Pd", "Pd", "Pd", "Pd", "Pd", "Pd", "Pd", "Pd", "Pd", "Pd", "Pd", "Pd", "Pd", "Pd", "Pd", "Pd", "Pd", "Pd", "Pd", "Pd", "Pd", "Pd", "Pd", "Pd", "Pd", "Pd", "Pd", "Pd", "Pd", "Pd", "Pd", "Pd", "Pd", "Pd", "Pd", "Pd", "Pd", "Pd", "Pd", "Pd", "Pd", "Pd", "Pd", "Pd", "Pd", "Pd", "Pd", "Pd", "Pd", "Pd", "Pd", "Pd", "Pd", "Pd"], "cell": [[8.290332, 0.0, 0.0], [0.0, 8.290332, 0.0], [0.0, -0.829033, 21.45435]], "positions": [[0.69527, 4.89909, 16.166344], [2.076992, 0.810396, 17.327598], [0.69527, 3.049759, 17.936848], [2.076992, 5.432188, 18.452861], [0.69527, -0.615009, 19.150473], [2.076992, 1.679706, 19.903802], [0.69527, 4.024888, 20.475578], [2.076992, 6.334565, 21.094363], [0.69527, 1.134048, 0.386601], [2.076992, 3.443725, 1.005386], [0.69527, 5.788907, 1.577162], [2.076992, 8.083622, 2.330491], [0.69527, 2.036425, 3.028103], [2.076992, 4.418855, 3.544117], [0.69527, 6.658217, 4.153366], [2.076992, 2.569524, 5.31462], [2.076992, 7.167087, 15.620691], [0.69527, 1.235042, 15.027738], [2.076992, 3.478372, 14.340976], [0.69527, 5.801239, 13.632337], [2.076992, -0.168265, 13.031997], [0.69527, 2.124905, 12.386437], [2.076992, 4.421318, 11.703993], [0.69527, 6.730437, 11.05559], [2.076992, 0.738176, 10.425375], [0.69527, 3.047296, 9.776971], [2.076992, 5.343708, 9.094527], [0.69527, 7.636878, 8.448967], [2.076992, 1.667375, 7.848627], [0.69527, 3.990242, 7.139988], [2.076992, 6.233572, 6.453226], [0.69527, 0.301526, 5.860273], [3.458714, 4.89909, 16.166344], [4.840436, 0.810396, 17.327598], [3.458714, 3.049759, 17.936848], [4.840436, 5.432188, 18.452861], [3.458714, -0.615009, 19.150473], [4.840436, 1.679706, 19.903802], [3.458714, 4.024888, 20.475578], [4.840436, 6.334565, 21.094363], [3.458714, 1.134048, 0.386601], [4.840436, 3.443725, 1.005386], [3.458714, 5.788907, 1.577162], [4.840436, 8.083622, 2.330491], [3.458714, 2.036425, 3.028103], [4.840436, 4.418855, 3.544117], [3.458714, 6.658217, 4.153366], [4.840436, 2.569524, 5.31462], [4.840436, 7.167087, 15.620691], [3.458714, 1.235042, 15.027738], [4.840436, 3.478372, 14.340976], [3.458714, 5.801239, 13.632337], [4.840436, -0.168265, 13.031997], [3.458714, 2.124905, 12.386437], [4.840436, 4.421318, 11.703993], [3.458714, 6.730437, 11.05559], [4.840436, 0.738176, 10.425375], [3.458714, 3.047296, 9.776971], [4.840436, 5.343708, 9.094527], [3.458714, 7.636878, 8.448967], [4.840436, 1.667375, 7.848627], [3.458714, 3.990242, 7.139988], [4.840436, 6.233572, 6.453226], [3.458714, 0.301526, 5.860273], [6.222158, 4.89909, 16.166344], [7.60388, 0.810396, 17.327598], [6.222158, 3.049759, 17.936848], [7.60388, 5.432188, 18.452861], [6.222158, -0.615009, 19.150473], [7.60388, 1.679706, 19.903802], [6.222158, 4.024888, 20.475578], [7.60388, 6.334565, 21.094363], [6.222158, 1.134048, 0.386601], [7.60388, 3.443725, 1.005386], [6.222158, 5.788907, 1.577162], [7.60388, 8.083622, 2.330491], [6.222158, 2.036425, 3.028103], [7.60388, 4.418855, 3.544117], [6.222158, 6.658217, 4.153366], [7.60388, 2.569524, 5.31462], [7.60388, 7.167087, 15.620691], [6.222158, 1.235042, 15.027738], [7.60388, 3.478372, 14.340976], [6.222158, 5.801239, 13.632337], [7.60388, -0.168265, 13.031997], [6.222158, 2.124905, 12.386437], [7.60388, 4.421318, 11.703993], [6.222158, 6.730437, 11.05559], [7.60388, 0.738176, 10.425375], [6.222158, 3.047296, 9.776971], [7.60388, 5.343708, 9.094527], [6.222158, 7.636878, 8.448967], [7.60388, 1.667375, 7.848627], [6.222158, 3.990242, 7.139988], [7.60388, 6.233572, 6.453226], [6.222158, 0.301526, 5.860273]]}}, {"cell": "Σ9(221) tilt boundary with one Mg", "site": "in place of one Pd, 0.0 Å from site 8, with like sites only 2.76 Å apart, 12 neighbours at 2.69–2.82 Å and the next at 3.85", "energy_from_the_grain_eV": -0.103, "k_mesh": [4, 4, 2], "energy_eV": -665566.1117680903, "stress_GPa": [[1.2699, -0.0, 0.0], [-0.0, 0.1816, 0.021], [0.0, 0.021, -0.5903]], "total_site_moment_bohr_magnetons": 0.0, "start_made_by": "relaxation in the learned potential PET-OMat", "start_angstrom": {"symbols": ["Pd", "Pd", "Pd", "Pd", "Pd", "Pd", "Mg", "Pd", "Pd", "Pd", "Pd", "Pd", "Pd", "Pd", "Pd", "Pd", "Pd", "Pd", "Pd", "Pd", "Pd", "Pd", "Pd", "Pd", "Pd", "Pd", "Pd", "Pd", "Pd", "Pd", "Pd", "Pd", "Pd", "Pd", "Pd", "Pd", "Pd", "Pd", "Pd", "Pd", "Pd", "Pd", "Pd", "Pd", "Pd", "Pd", "Pd", "Pd", "Pd", "Pd", "Pd", "Pd", "Pd", "Pd", "Pd", "Pd", "Pd", "Pd", "Pd", "Pd", "Pd", "Pd", "Pd", "Pd", "Pd", "Pd", "Pd", "Pd", "Pd", "Pd", "Pd", "Pd", "Pd", "Pd", "Pd", "Pd", "Pd", "Pd", "Pd", "Pd", "Pd", "Pd", "Pd", "Pd", "Pd", "Pd", "Pd", "Pd", "Pd", "Pd", "Pd", "Pd", "Pd", "Pd", "Pd", "Pd"], "cell": [[8.290332, 0.0, 0.0], [0.0, 8.290332, 0.0], [0.0, -0.829033, 21.45435]], "positions": [[0.696214, 4.901235, 16.16602], [2.081917, 0.812793, 17.336016], [0.696214, 3.058091, 17.938704], [2.077935, 5.452073, 18.448746], [0.696214, -0.611293, 19.156259], [2.074423, 1.679726, 19.911319], [0.696214, 4.031551, 20.438582], [2.07564, 6.333459, 21.092653], [0.696214, 1.133309, 0.389399], [2.074106, 3.452118, 1.00389], [0.696214, 5.7903, 1.568257], [2.076713, 8.078314, 2.332815], [0.696214, 2.035439, 3.025785], [2.077324, 4.423579, 3.538695], [0.696214, 6.661091, 4.171423], [2.074462, 2.580709, 5.317654], [2.079215, 7.165646, 15.628469], [0.696214, 1.230105, 15.033344], [2.077182, 3.476118, 14.343051], [0.696214, 5.803045, 13.63496], [2.078038, -0.167371, 13.036989], [0.696214, 2.125832, 12.390304], [2.078086, 4.423893, 11.708593], [0.696214, 6.734839, 11.060881], [2.078063, 0.743086, 10.429517], [0.696214, 3.052089, 9.780877], [2.078112, 5.350084, 9.101642], [0.696214, 7.645276, 8.456945], [2.078476, 1.675475, 7.851481], [0.696214, 4.000225, 7.144698], [2.078093, 6.24538, 6.465244], [0.696214, 0.311032, 5.866807], [3.46192, 4.889919, 16.165425], [4.84138, 0.822315, 17.333575], [3.449844, 3.055332, 17.94979], [4.84138, 5.421358, 18.461352], [3.469774, -0.615892, 19.158995], [4.84138, 1.693898, 19.913386], [3.441796, 4.02999, 20.481233], [4.84138, 6.336175, 21.105661], [3.465659, 1.150047, 0.401357], [4.84138, 3.460793, 1.016462], [3.456961, 5.794319, 1.581481], [4.84138, 8.08223, 2.341213], [3.46288, 2.027617, 3.04635], [4.84138, 4.422618, 3.54914], [3.458153, 6.658331, 4.164233], [4.84138, 2.582253, 5.325725], [4.84138, 7.166768, 15.633667], [3.458846, 1.232932, 15.032079], [4.84138, 3.473742, 14.338015], [3.460339, 5.802141, 13.638808], [4.84138, -0.167825, 13.039778], [3.459241, 2.125061, 12.388694], [4.84138, 4.424356, 11.708209], [3.459597, 6.734941, 11.062401], [4.84138, 0.741766, 10.430223], [3.459759, 3.052372, 9.780971], [4.84138, 5.350635, 9.101472], [3.459807, 7.644941, 8.454246], [4.84138, 1.673846, 7.853435], [3.458793, 3.999738, 7.145333], [4.84138, 6.24382, 6.46223], [3.459557, 0.311422, 5.860962], [6.220841, 4.889919, 16.165425], [7.600843, 0.812793, 17.336016], [6.232917, 3.055332, 17.94979], [7.604825, 5.452073, 18.448746], [6.212987, -0.615892, 19.158995], [7.608337, 1.679726, 19.911319], [6.240965, 4.02999, 20.481233], [7.607121, 6.333459, 21.092653], [6.217102, 1.150047, 0.401357], [7.608654, 3.452118, 1.00389], [6.225799, 5.794319, 1.581481], [7.606048, 8.078314, 2.332815], [6.21988, 2.027617, 3.04635], [7.605436, 4.423579, 3.538695], [6.224608, 6.658331, 4.164233], [7.608298, 2.580709, 5.317654], [7.603546, 7.165646, 15.628469], [6.223915, 1.232932, 15.032079], [7.605578, 3.476118, 14.343051], [6.222422, 5.802141, 13.638808], [7.604722, -0.167371, 13.036989], [6.22352, 2.125061, 12.388694], [7.604674, 4.423893, 11.708593], [6.223164, 6.734941, 11.062401], [7.604698, 0.743086, 10.429517], [6.223001, 3.052372, 9.780971], [7.604648, 5.350084, 9.101642], [6.222953, 7.644941, 8.454246], [7.604285, 1.675475, 7.851481], [6.223968, 3.999738, 7.145333], [7.604667, 6.24538, 6.465244], [6.223203, 0.311422, 5.860962]]}, "relaxed_by_dft_angstrom": {"symbols": ["Pd", "Pd", "Pd", "Pd", "Pd", "Pd", "Mg", "Pd", "Pd", "Pd", "Pd", "Pd", "Pd", "Pd", "Pd", "Pd", "Pd", "Pd", "Pd", "Pd", "Pd", "Pd", "Pd", "Pd", "Pd", "Pd", "Pd", "Pd", "Pd", "Pd", "Pd", "Pd", "Pd", "Pd", "Pd", "Pd", "Pd", "Pd", "Pd", "Pd", "Pd", "Pd", "Pd", "Pd", "Pd", "Pd", "Pd", "Pd", "Pd", "Pd", "Pd", "Pd", "Pd", "Pd", "Pd", "Pd", "Pd", "Pd", "Pd", "Pd", "Pd", "Pd", "Pd", "Pd", "Pd", "Pd", "Pd", "Pd", "Pd", "Pd", "Pd", "Pd", "Pd", "Pd", "Pd", "Pd", "Pd", "Pd", "Pd", "Pd", "Pd", "Pd", "Pd", "Pd", "Pd", "Pd", "Pd", "Pd", "Pd", "Pd", "Pd", "Pd", "Pd", "Pd", "Pd", "Pd"], "cell": [[8.290332, 0.0, 0.0], [0.0, 8.290332, 0.0], [0.0, -0.829033, 21.45435]], "positions": [[0.696214, 4.907475, 16.16846], [2.079871, 0.795914, 17.343098], [0.696214, 3.049862, 17.934346], [2.078886, 5.435029, 18.453798], [0.696214, -0.619324, 19.166549], [2.073684, 1.685069, 19.912827], [0.696214, 4.027992, 20.437689], [2.073278, 6.32459, 21.097975], [0.696214, 1.13739, 0.382334], [2.072639, 3.458656, 1.003995], [0.696214, 5.781663, 1.560255], [2.074992, 8.085114, 2.322608], [0.696214, 2.048376, 3.022181], [2.08052, 4.435223, 3.542395], [0.696214, 6.677064, 4.162873], [2.073151, 2.58142, 5.316254], [2.079554, 7.164273, 15.618937], [0.696214, 1.228362, 15.040912], [2.076397, 3.476402, 14.347835], [0.696214, 5.804235, 13.630677], [2.078471, -0.166073, 13.033059], [0.696214, 2.129786, 12.398301], [2.077815, 4.423183, 11.711718], [0.696214, 6.730456, 11.051108], [2.078071, 0.747865, 10.440215], [0.696214, 3.052754, 9.779029], [2.07817, 5.346233, 9.094091], [0.696214, 7.644432, 8.460697], [2.077862, 1.67476, 7.856965], [0.696214, 3.999468, 7.143374], [2.077961, 6.246798, 6.456742], [0.696214, 0.31312, 5.87537], [3.459086, 4.892835, 16.166637], [4.84138, 0.790737, 17.340818], [3.456646, 3.039045, 17.939226], [4.84138, 5.405027, 18.461337], [3.466536, -0.628125, 19.168964], [4.84138, 1.69134, 19.910763], [3.438639, 4.025269, 20.47562], [4.84138, 6.329395, 21.112369], [3.464444, 1.155925, 0.395466], [4.84138, 3.471037, 1.016389], [3.456709, 5.796426, 1.581546], [4.84138, 8.090394, 2.333026], [3.464489, 2.03915, 3.045988], [4.84138, 4.437049, 3.556222], [3.457757, 6.682533, 4.159556], [4.84138, 2.582712, 5.324618], [4.84138, 7.161641, 15.617466], [3.45962, 1.232019, 15.042141], [4.84138, 3.47615, 14.342239], [3.459653, 5.802701, 13.632384], [4.84138, -0.166179, 13.033819], [3.459236, 2.129138, 12.39774], [4.84138, 4.423493, 11.710723], [3.459304, 6.730053, 11.051999], [4.84138, 0.746807, 10.440527], [3.459561, 3.053019, 9.779379], [4.84138, 5.347075, 9.093687], [3.459761, 7.643952, 8.459522], [4.84138, 1.673944, 7.860305], [3.458935, 3.998584, 7.143451], [4.84138, 6.245569, 6.453846], [3.459668, 0.317119, 5.874238], [6.223675, 4.892835, 16.166637], [7.602889, 0.795914, 17.343098], [6.226114, 3.039045, 17.939226], [7.603875, 5.435029, 18.453798], [6.216225, -0.628125, 19.168964], [7.609076, 1.685069, 19.912827], [6.244121, 4.025269, 20.47562], [7.609483, 6.32459, 21.097975], [6.218316, 1.155925, 0.395466], [7.610122, 3.458656, 1.003995], [6.226051, 5.796426, 1.581546], [7.607768, 8.085114, 2.322608], [6.218271, 2.03915, 3.045988], [7.60224, 4.435223, 3.542395], [6.225003, 6.682533, 4.159556], [7.609609, 2.58142, 5.316254], [7.603207, 7.164273, 15.618937], [6.223141, 1.232019, 15.042141], [7.606363, 3.476402, 14.347835], [6.223107, 5.802701, 13.632384], [7.604289, -0.166073, 13.033059], [6.223524, 2.129138, 12.39774], [7.604946, 4.423183, 11.711718], [6.223456, 6.730053, 11.051999], [7.60469, 0.747865, 10.440215], [6.223199, 3.053019, 9.779379], [7.604591, 5.346233, 9.094091], [6.223, 7.643952, 8.459522], [7.604898, 1.67476, 7.856965], [6.223825, 3.998584, 7.143451], [7.6048, 6.246798, 6.456742], [6.223092, 0.317119, 5.874238]]}}, {"cell": "Σ9(221) tilt boundary with one Mg", "site": "in place of one Pd, 0.2 Å from site 3, with like sites only 2.76 Å apart, 11 neighbours at 2.58–3.14 Å and the next at 3.68", "energy_from_the_grain_eV": -0.031, "k_mesh": [4, 4, 2], "energy_eV": -665566.0401522517, "stress_GPa": [[1.2252, -0.0, 0.0], [-0.0, 0.1604, -0.0398], [0.0, -0.0398, -0.5983]], "total_site_moment_bohr_magnetons": 0.0, "start_made_by": "relaxation in the learned potential PET-OMat", "start_angstrom": {"symbols": ["Pd", "Pd", "Pd", "Pd", "Pd", "Pd", "Pd", "Pd", "Pd", "Pd", "Pd", "Pd", "Pd", "Pd", "Pd", "Pd", "Pd", "Pd", "Pd", "Pd", "Pd", "Pd", "Pd", "Pd", "Pd", "Pd", "Pd", "Pd", "Pd", "Pd", "Pd", "Pd", "Pd", "Pd", "Pd", "Pd", "Pd", "Pd", "Pd", "Pd", "Pd", "Pd", "Pd", "Pd", "Pd", "Pd", "Pd", "Pd", "Pd", "Pd", "Pd", "Pd", "Pd", "Pd", "Pd", "Pd", "Pd", "Pd", "Pd", "Pd", "Pd", "Pd", "Pd", "Pd", "Pd", "Pd", "Pd", "Pd", "Pd", "Pd", "Pd", "Pd", "Pd", "Pd", "Pd", "Pd", "Pd", "Pd", "Pd", "Pd", "Mg", "Pd", "Pd", "Pd", "Pd", "Pd", "Pd", "Pd", "Pd", "Pd", "Pd", "Pd", "Pd", "Pd", "Pd", "Pd"], "cell": [[8.290332, 0.0, 0.0], [0.0, 8.290332, 0.0], [0.0, -0.829033, 21.45435]], "positions": [[0.700435, 4.846802, 16.150642], [2.072602, 0.851512, 17.323025], [0.710477, 3.094986, 18.001613], [2.077864, 5.482758, 18.422367], [0.687577, -0.581817, 19.125226], [2.080429, 1.699523, 19.921201], [0.69953, 4.060867, 20.497495], [2.077727, 6.366411, 21.08454], [0.696832, 1.153337, 0.391473], [2.079348, 3.466003, 1.013632], [0.695576, 5.815943, 1.581028], [2.077581, 8.102948, 2.334209], [0.696415, 2.054037, 3.033021], [2.078215, 4.434434, 3.548845], [0.695586, 6.672402, 4.155084], [2.077146, 2.577035, 5.316744], [2.066318, 7.147723, 15.646968], [0.69557, 1.191892, 15.025748], [2.08451, 3.460774, 14.310407], [0.687103, 5.790361, 13.657882], [2.076106, -0.193244, 13.041631], [0.69463, 2.091021, 12.38548], [2.079207, 4.404462, 11.698576], [0.694489, 6.71762, 11.074455], [2.076405, 0.720486, 10.420598], [0.694976, 3.034085, 9.781528], [2.07687, 5.337019, 9.098799], [0.695633, 7.627024, 8.451958], [2.076894, 1.662498, 7.847192], [0.695601, 3.990011, 7.147313], [2.077756, 6.232472, 6.452084], [0.69664, 0.305634, 5.864507], [3.459658, 4.873537, 16.145692], [4.846714, 0.851512, 17.323025], [3.459658, 3.07675, 17.959697], [4.841452, 5.482758, 18.422367], [3.459658, -0.578401, 19.142725], [4.838887, 1.699523, 19.921201], [3.459658, 4.061075, 20.473495], [4.84159, 6.366411, 21.08454], [3.459658, 1.152746, 0.394979], [4.839968, 3.466003, 1.013632], [3.459658, 5.812926, 1.574331], [4.841736, 8.102948, 2.334209], [3.459658, 2.053437, 3.032318], [4.841101, 4.434434, 3.548845], [3.459658, 6.671474, 4.152088], [4.84217, 2.577035, 5.316744], [4.852998, 7.147723, 15.646968], [3.459658, 1.209054, 15.018585], [4.834806, 3.460774, 14.310407], [3.459658, 5.796209, 13.632142], [4.84321, -0.193244, 13.041631], [3.459658, 2.097427, 12.369672], [4.840109, 4.404462, 11.698576], [3.459658, 6.718748, 11.055012], [4.842911, 0.720486, 10.420598], [3.459658, 3.033431, 9.769333], [4.842446, 5.337019, 9.098799], [3.459658, 7.629154, 8.445302], [4.842423, 1.662498, 7.847192], [3.459658, 3.99009, 7.141549], [4.84156, 6.232472, 6.452084], [3.459658, 0.306505, 5.860224], [6.218881, 4.846802, 16.150642], [7.604824, 0.922111, 17.321772], [6.208839, 3.094986, 18.001613], [7.604824, 5.450965, 18.440677], [6.231739, -0.581817, 19.125226], [7.604824, 1.701135, 19.926338], [6.219786, 4.060867, 20.497495], [7.604824, 6.368847, 21.083079], [6.222485, 1.153337, 0.391473], [7.604824, 3.465494, 1.019684], [6.22374, 5.815943, 1.581028], [7.604824, 8.104912, 2.334548], [6.222901, 2.054037, 3.033021], [7.604824, 4.43377, 3.554391], [6.22373, 6.672402, 4.155084], [7.604824, 2.574884, 5.320278], [7.604824, 7.116451, 15.798756], [6.223746, 1.191892, 15.025748], [7.604824, 3.441736, 14.339267], [6.232213, 5.790361, 13.657882], [7.604824, -0.203527, 13.079433], [6.224686, 2.091021, 12.38548], [7.604824, 4.401883, 11.719268], [6.224827, 6.71762, 11.074455], [7.604824, 0.719663, 10.423651], [6.22434, 3.034085, 9.781528], [7.604824, 5.336191, 9.109622], [6.223683, 7.627024, 8.451958], [7.604824, 1.662332, 7.850101], [6.223715, 3.990011, 7.147313], [7.604824, 6.232435, 6.456511], [6.222676, 0.305634, 5.864507]]}, "relaxed_by_dft_angstrom": {"symbols": ["Pd", "Pd", "Pd", "Pd", "Pd", "Pd", "Pd", "Pd", "Pd", "Pd", "Pd", "Pd", "Pd", "Pd", "Pd", "Pd", "Pd", "Pd", "Pd", "Pd", "Pd", "Pd", "Pd", "Pd", "Pd", "Pd", "Pd", "Pd", "Pd", "Pd", "Pd", "Pd", "Pd", "Pd", "Pd", "Pd", "Pd", "Pd", "Pd", "Pd", "Pd", "Pd", "Pd", "Pd", "Pd", "Pd", "Pd", "Pd", "Pd", "Pd", "Pd", "Pd", "Pd", "Pd", "Pd", "Pd", "Pd", "Pd", "Pd", "Pd", "Pd", "Pd", "Pd", "Pd", "Pd", "Pd", "Pd", "Pd", "Pd", "Pd", "Pd", "Pd", "Pd", "Pd", "Pd", "Pd", "Pd", "Pd", "Pd", "Pd", "Mg", "Pd", "Pd", "Pd", "Pd", "Pd", "Pd", "Pd", "Pd", "Pd", "Pd", "Pd", "Pd", "Pd", "Pd", "Pd"], "cell": [[8.290332, 0.0, 0.0], [0.0, 8.290332, 0.0], [0.0, -0.829033, 21.45435]], "positions": [[0.703117, 4.852794, 16.152722], [2.073686, 0.826435, 17.328173], [0.704733, 3.074002, 17.982017], [2.080481, 5.465938, 18.42972], [0.690807, -0.594063, 19.138254], [2.079092, 1.699474, 19.917724], [0.698497, 4.054531, 20.488311], [2.078274, 6.359703, 21.092494], [0.697839, 1.15572, 0.388996], [2.078758, 3.469038, 1.017088], [0.69564, 5.815441, 1.578717], [2.078129, 8.11336, 2.329337], [0.696219, 2.064683, 3.038458], [2.077462, 4.445029, 3.557016], [0.695966, 6.691987, 4.147846], [2.077811, 2.577182, 5.319149], [2.060556, 7.152276, 15.624698], [0.695254, 1.196423, 15.035264], [2.085515, 3.469487, 14.310586], [0.684148, 5.794231, 13.652043], [2.076131, -0.185511, 13.033482], [0.693862, 2.09708, 12.392657], [2.078909, 4.406726, 11.696872], [0.692561, 6.715363, 11.069006], [2.077368, 0.725232, 10.429901], [0.694549, 3.032401, 9.779795], [2.075958, 5.334194, 9.092192], [0.695525, 7.624309, 8.456932], [2.076771, 1.659439, 7.852349], [0.695129, 3.988282, 7.149689], [2.076851, 6.232606, 6.442724], [0.695771, 0.309268, 5.873788], [3.459658, 4.889607, 16.148311], [4.84563, 0.826435, 17.328173], [3.459658, 3.062368, 17.944261], [4.838835, 5.465938, 18.42972], [3.459658, -0.588115, 19.150513], [4.840224, 1.699474, 19.917724], [3.459658, 4.053603, 20.469482], [4.841042, 6.359703, 21.092494], [3.459658, 1.156334, 0.388802], [4.840558, 3.469038, 1.017088], [3.459658, 5.812263, 1.575475], [4.841188, 8.11336, 2.329337], [3.459658, 2.067421, 3.034021], [4.841854, 4.445029, 3.557016], [3.459658, 6.690232, 4.145249], [4.841505, 2.577182, 5.319149], [4.85876, 7.152276, 15.624698], [3.459658, 1.214207, 15.025575], [4.833801, 3.469487, 14.310586], [3.459658, 5.803199, 13.622101], [4.843185, -0.185511, 13.033482], [3.459658, 2.106766, 12.374842], [4.840407, 4.406726, 11.696872], [3.459658, 6.71648, 11.043377], [4.841948, 0.725232, 10.429901], [3.459658, 3.034242, 9.762495], [4.843358, 5.334194, 9.092192], [3.459658, 7.626662, 8.447557], [4.842546, 1.659439, 7.852349], [3.459658, 3.989637, 7.140889], [4.842465, 6.232606, 6.442724], [3.459658, 0.308814, 5.87046], [6.216199, 4.852794, 16.152722], [7.604824, 0.872709, 17.333238], [6.214583, 3.074002, 17.982017], [7.604824, 5.440959, 18.438532], [6.228509, -0.594063, 19.138254], [7.604824, 1.697, 19.931803], [6.220819, 4.054531, 20.488311], [7.604824, 6.362614, 21.090278], [6.221477, 1.15572, 0.388996], [7.604824, 3.467957, 1.024092], [6.223676, 5.815441, 1.578717], [7.604824, 8.113743, 2.329666], [6.223097, 2.064683, 3.038458], [7.604824, 4.446067, 3.559556], [6.22335, 6.691987, 4.147846], [7.604824, 2.57945, 5.322843], [7.604824, 7.106458, 15.77827], [6.224062, 1.196423, 15.035264], [7.604824, 3.442128, 14.346492], [6.235168, 5.794231, 13.652043], [7.604824, -0.197888, 13.085726], [6.225454, 2.09708, 12.392657], [7.604824, 4.400425, 11.72588], [6.226755, 6.715363, 11.069006], [7.604824, 0.722006, 10.437236], [6.224767, 3.032401, 9.779795], [7.604824, 5.332274, 9.107183], [6.223791, 7.624309, 8.456932], [7.604824, 1.658797, 7.856847], [6.224187, 3.988282, 7.149689], [7.604824, 6.232944, 6.448015], [6.223545, 0.309268, 5.873788]]}}, {"cell": "Σ9(221) tilt boundary with one Mg", "site": "in place of one Pd, 0.0 Å from site 9, with like sites only 2.75 Å apart, 12 neighbours at 2.73–2.81 Å and the next at 3.83", "energy_from_the_grain_eV": -0.026, "k_mesh": [4, 4, 2], "energy_eV": -665566.0354317336, "stress_GPa": [[1.294, -0.0, 0.0], [-0.0, 0.0934, 0.1471], [0.0, 0.1471, -0.5339]], "total_site_moment_bohr_magnetons": 0.0, "start_made_by": "relaxation in the learned potential PET-OMat", "start_angstrom": {"symbols": ["Pd", "Pd", "Pd", "Pd", "Pd", "Pd", "Pd", "Pd", "Pd", "Pd", "Pd", "Pd", "Pd", "Pd", "Pd", "Pd", "Pd", "Pd", "Pd", "Pd", "Pd", "Pd", "Pd", "Pd", "Pd", "Pd", "Pd", "Pd", "Pd", "Pd", "Pd", "Pd", "Pd", "Pd", "Pd", "Pd", "Pd", "Pd", "Pd", "Pd", "Pd", "Pd", "Pd", "Pd", "Pd", "Pd", "Pd", "Pd", "Pd", "Pd", "Pd", "Pd", "Pd", "Pd", "Pd", "Pd", "Pd", "Pd", "Pd", "Pd", "Pd", "Pd", "Pd", "Pd", "Pd", "Pd", "Pd", "Pd", "Pd", "Pd", "Pd", "Mg", "Pd", "Pd", "Pd", "Pd", "Pd", "Pd", "Pd", "Pd", "Pd", "Pd", "Pd", "Pd", "Pd", "Pd", "Pd", "Pd", "Pd", "Pd", "Pd", "Pd", "Pd", "Pd", "Pd", "Pd"], "cell": [[8.290332, 0.0, 0.0], [0.0, 8.290332, 0.0], [0.0, -0.829033, 21.45435]], "positions": [[0.699365, 4.889244, 16.163237], [2.088726, 0.852104, 17.315027], [0.696475, 3.064975, 17.95428], [2.072492, 5.453997, 18.453978], [0.69437, -0.60048, 19.152236], [2.081586, 1.683604, 19.911603], [0.692471, 4.05213, 20.481681], [2.05976, 6.359061, 21.098311], [0.696636, 1.156025, 0.389469], [2.084386, 3.484091, 1.011888], [0.692349, 5.80514, 1.585397], [2.073114, 8.10234, 2.333944], [0.69791, 2.058226, 3.019633], [2.087108, 4.428319, 3.572761], [0.696319, 6.666652, 4.154934], [2.077015, 2.552194, 5.316727], [2.076595, 7.165258, 15.64045], [0.69437, 1.225657, 15.025952], [2.078877, 3.468873, 14.339963], [0.69615, 5.796875, 13.640236], [2.076482, -0.179038, 13.03548], [0.696061, 2.11655, 12.387729], [2.077882, 4.415634, 11.708906], [0.695727, 6.722184, 11.060226], [2.077687, 0.729574, 10.429548], [0.696046, 3.040947, 9.781529], [2.077645, 5.33422, 9.096848], [0.696153, 7.627269, 8.454514], [2.077325, 1.661522, 7.857457], [0.695744, 3.980386, 7.139482], [2.078156, 6.222731, 6.454863], [0.696214, 0.293447, 5.874103], [3.459658, 4.891283, 16.167539], [4.83059, 0.852104, 17.315027], [3.459658, 3.074295, 17.963887], [4.846825, 5.453997, 18.453978], [3.459658, -0.602758, 19.145993], [4.837731, 1.683604, 19.911603], [3.459658, 4.054647, 20.484946], [4.859556, 6.359061, 21.098311], [3.459658, 1.15106, 0.394271], [4.834931, 3.484091, 1.011888], [3.459658, 5.822693, 1.587539], [4.846202, 8.10234, 2.333944], [3.459658, 2.055611, 3.025446], [4.832208, 4.428319, 3.572761], [3.459658, 6.677989, 4.158838], [4.842301, 2.552194, 5.316727], [4.842721, 7.165258, 15.64045], [3.459658, 1.220938, 15.009984], [4.840439, 3.468873, 14.339963], [3.459658, 5.797335, 13.641415], [4.842834, -0.179038, 13.03548], [3.459658, 2.116599, 12.384531], [4.841434, 4.415634, 11.708906], [3.459658, 6.721406, 11.060535], [4.841629, 0.729574, 10.429548], [3.459658, 3.041115, 9.781627], [4.841671, 5.33422, 9.096848], [3.459658, 7.626291, 8.457072], [4.841991, 1.661522, 7.857457], [3.459658, 3.979937, 7.139977], [4.841161, 6.222731, 6.454863], [3.459658, 0.294902, 5.882318], [6.219951, 4.889244, 16.163237], [7.604824, 0.829817, 17.333033], [6.222841, 3.064975, 17.95428], [7.604824, 5.437476, 18.45857], [6.224946, -0.60048, 19.152236], [7.604824, 1.692961, 19.911714], [6.226845, 4.05213, 20.481681], [7.604824, 6.357391, 21.115772], [6.222681, 1.156025, 0.389469], [7.604824, 3.466941, 1.004774], [6.226967, 5.80514, 1.585397], [7.604824, 8.097401, 2.328362], [6.221406, 2.058226, 3.019633], [7.604824, 4.426885, 3.553149], [6.222997, 6.666652, 4.154934], [7.604824, 2.556054, 5.312474], [7.604824, 7.161496, 15.643307], [6.224947, 1.225657, 15.025952], [7.604824, 3.470593, 14.341184], [6.223166, 5.796875, 13.640236], [7.604824, -0.177924, 13.03896], [6.223255, 2.11655, 12.387729], [7.604824, 4.41534, 11.70894], [6.223589, 6.722184, 11.060226], [7.604824, 0.729988, 10.429675], [6.223271, 3.040947, 9.781529], [7.604824, 5.334546, 9.096357], [6.223164, 7.627269, 8.454514], [7.604824, 1.661274, 7.854516], [6.223572, 3.980386, 7.139482], [7.604824, 6.224502, 6.453572], [6.223102, 0.293447, 5.874103]]}, "relaxed_by_dft_angstrom": {"symbols": ["Pd", "Pd", "Pd", "Pd", "Pd", "Pd", "Pd", "Pd", "Pd", "Pd", "Pd", "Pd", "Pd", "Pd", "Pd", "Pd", "Pd", "Pd", "Pd", "Pd", "Pd", "Pd", "Pd", "Pd", "Pd", "Pd", "Pd", "Pd", "Pd", "Pd", "Pd", "Pd", "Pd", "Pd", "Pd", "Pd", "Pd", "Pd", "Pd", "Pd", "Pd", "Pd", "Pd", "Pd", "Pd", "Pd", "Pd", "Pd", "Pd", "Pd", "Pd", "Pd", "Pd", "Pd", "Pd", "Pd", "Pd", "Pd", "Pd", "Pd", "Pd", "Pd", "Pd", "Pd", "Pd", "Pd", "Pd", "Pd", "Pd", "Pd", "Pd", "Mg", "Pd", "Pd", "Pd", "Pd", "Pd", "Pd", "Pd", "Pd", "Pd", "Pd", "Pd", "Pd", "Pd", "Pd", "Pd", "Pd", "Pd", "Pd", "Pd", "Pd", "Pd", "Pd", "Pd", "Pd"], "cell": [[8.290332, 0.0, 0.0], [0.0, 8.290332, 0.0], [0.0, -0.829033, 21.45435]], "positions": [[0.696013, 4.902665, 16.167081], [2.087172, 0.822487, 17.324228], [0.699368, 3.055359, 17.942359], [2.07485, 5.437636, 18.456585], [0.689669, -0.617216, 19.159146], [2.078576, 1.682482, 19.912061], [0.690627, 4.049656, 20.481621], [2.05679, 6.352392, 21.10713], [0.693418, 1.153901, 0.379852], [2.08303, 3.489681, 1.014368], [0.68779, 5.808973, 1.582664], [2.075241, 8.113831, 2.326125], [0.697905, 2.069407, 3.017922], [2.087469, 4.440712, 3.57883], [0.696818, 6.688467, 4.145411], [2.076036, 2.55404, 5.317797], [2.07759, 7.164148, 15.624097], [0.694996, 1.226088, 15.033774], [2.078328, 3.472978, 14.347921], [0.69538, 5.798057, 13.6335], [2.076942, -0.177613, 13.029304], [0.696357, 2.121526, 12.396428], [2.077885, 4.41466, 11.712197], [0.695682, 6.716778, 11.048588], [2.077711, 0.733639, 10.439661], [0.696184, 3.040977, 9.779855], [2.077763, 5.330191, 9.089581], [0.695807, 7.624686, 8.456931], [2.077164, 1.659141, 7.862917], [0.695449, 3.979006, 7.138813], [2.07802, 6.223188, 6.444445], [0.695758, 0.297166, 5.883502], [3.459658, 4.895775, 16.173274], [4.832144, 0.822487, 17.324228], [3.459658, 3.055784, 17.954599], [4.844466, 5.437636, 18.456585], [3.459658, -0.616089, 19.159126], [4.84074, 1.682482, 19.912061], [3.459658, 4.0499, 20.482227], [4.862526, 6.352392, 21.10713], [3.459658, 1.155169, 0.388415], [4.836287, 3.489681, 1.014368], [3.459658, 5.82693, 1.589713], [4.844075, 8.113831, 2.326125], [3.459658, 2.069736, 3.028208], [4.831848, 4.440712, 3.57883], [3.459658, 6.698343, 4.152355], [4.84328, 2.55404, 5.317797], [4.841727, 7.164148, 15.624097], [3.459658, 1.222088, 15.019835], [4.840988, 3.472978, 14.347921], [3.459658, 5.797216, 13.635715], [4.842375, -0.177613, 13.029304], [3.459658, 2.12159, 12.395107], [4.841431, 4.41466, 11.712197], [3.459658, 6.716147, 11.050027], [4.841605, 0.733639, 10.439661], [3.459658, 3.040779, 9.780492], [4.841554, 5.330191, 9.089581], [3.459658, 7.624675, 8.460495], [4.842153, 1.659141, 7.862917], [3.459658, 3.979045, 7.139912], [4.841296, 6.223188, 6.444445], [3.459658, 0.299703, 5.890567], [6.223303, 4.902665, 16.167081], [7.604824, 0.813274, 17.340136], [6.219948, 3.055359, 17.942359], [7.604824, 5.416476, 18.47446], [6.229647, -0.617216, 19.159146], [7.604824, 1.696878, 19.90826], [6.228689, 4.049656, 20.481621], [7.604824, 6.353114, 21.123138], [6.225898, 1.153901, 0.379852], [7.604824, 3.466298, 1.005628], [6.231526, 5.808973, 1.582664], [7.604824, 8.107913, 2.319387], [6.221411, 2.069407, 3.017922], [7.604824, 4.437957, 3.558191], [6.222499, 6.688467, 4.145411], [7.604824, 2.554944, 5.311576], [7.604824, 7.166961, 15.627114], [6.224321, 1.226088, 15.033774], [7.604824, 3.47231, 14.347537], [6.223936, 5.798057, 13.6335], [7.604824, -0.17577, 13.031703], [6.22296, 2.121526, 12.396428], [7.604824, 4.414164, 11.711909], [6.223634, 6.716778, 11.048588], [7.604824, 0.734105, 10.438749], [6.223132, 3.040977, 9.779855], [7.604824, 5.330413, 9.087761], [6.22351, 7.624686, 8.456931], [7.604824, 1.659865, 7.860376], [6.223867, 3.979006, 7.138813], [7.604824, 6.223637, 6.439681], [6.223558, 0.297166, 5.883502]]}}, {"cell": "clean Σ5(100) twist boundary", "k_mesh": [4, 4, 2], "energy_eV": -698565.9906423743, "stress_GPa": [[2.1605, 0.0, -0.0], [0.0, 2.1605, -0.0], [-0.0, -0.0, -0.3227]], "total_site_moment_bohr_magnetons": 0.0, "start_made_by": "relaxation in the learned potential PET-OMat", "start_angstrom": {"symbols": ["Pd", "Pd", "Pd", "Pd", "Pd", "Pd", "Pd", "Pd", "Pd", "Pd", "Pd", "Pd", "Pd", "Pd", "Pd", "Pd", "Pd", "Pd", "Pd", "Pd", "Pd", "Pd", "Pd", "Pd", "Pd", "Pd", "Pd", "Pd", "Pd", "Pd", "Pd", "Pd", "Pd", "Pd", "Pd", "Pd", "Pd", "Pd", "Pd", "Pd", "Pd", "Pd", "Pd", "Pd", "Pd", "Pd", "Pd", "Pd", "Pd", "Pd", "Pd", "Pd", "Pd", "Pd", "Pd", "Pd", "Pd", "Pd", "Pd", "Pd", "Pd", "Pd", "Pd", "Pd", "Pd", "Pd", "Pd", "Pd", "Pd", "Pd", "Pd", "Pd", "Pd", "Pd", "Pd", "Pd", "Pd", "Pd", "Pd", "Pd", "Pd", "Pd", "Pd", "Pd", "Pd", "Pd", "Pd", "Pd", "Pd", "Pd", "Pd", "Pd", "Pd", "Pd", "Pd", "Pd", "Pd", "Pd", "Pd", "Pd"], "cell": [[8.290332, -2.763444, 0.0], [2.763444, 8.290332, 0.0], [0.0, 0.0, 20.149965]], "positions": [[8.56476, 2.975949, 16.29639], [3.108449, 2.921573, 16.29639], [2.983496, 5.668816, 16.29639], [0.290629, 0.087552, 16.29639], [8.57286, 0.150028, 16.052648], [9.954582, 4.295194, 18.255777], [4.441888, 4.322598, 18.193083], [7.218542, 1.517556, 18.193083], [1.636847, 1.545944, 18.193083], [1.650056, 4.267791, 18.193083], [0.291042, 0.158407, 0.010565], [8.57286, 0.150028, 0.010565], [8.564347, 2.905094, 0.010565], [3.037594, 2.921986, 0.010565], [3.054351, 5.668403, 0.010565], [1.636847, 1.545944, 1.978013], [1.650056, 4.267791, 1.978013], [9.954582, 4.295194, 1.915319], [4.441888, 4.322598, 1.978013], [7.218542, 1.517556, 1.978013], [3.108449, 2.921573, 3.874706], [2.983496, 5.668816, 3.874706], [5.817517, 2.850996, 3.874706], [8.57286, 0.150028, 4.118448], [8.56476, 2.975949, 3.874706], [8.25255, 2.039318, 13.949689], [2.171818, 3.233783, 13.949689], [9.954582, 4.295194, 14.193431], [6.683571, -0.170282, 13.949689], [0.602839, 1.024183, 13.949689], [1.945682, 5.154667, 12.052995], [4.146263, 3.435722, 12.052995], [6.331666, 1.813182, 12.052995], [8.57286, 0.150028, 11.990302], [8.050611, 4.013763, 12.052995], [6.626639, -0.1281, 10.085548], [0.560657, 0.967251, 10.085548], [8.294732, 2.09625, 10.085548], [2.22875, 3.191601, 10.085548], [9.954582, 4.295194, 10.085548], [8.57286, 0.150028, 8.180794], [2.523723, 1.250319, 8.118101], [1.945682, 5.154667, 8.118101], [4.146263, 3.435722, 8.118101], [6.331666, 1.813182, 8.118101], [2.171818, 3.233783, 6.221407], [9.954582, 4.295194, 5.977665], [6.683571, -0.170282, 6.221407], [0.602839, 1.024183, 6.221407], [8.25255, 2.039318, 6.221407], [3.037872, 0.212505, 16.29639], [8.635337, 5.685017, 16.29639], [5.74694, 0.141928, 16.29639], [5.817517, 2.850996, 16.29639], [5.809416, 5.676916, 16.052648], [4.427694, 1.53175, 18.255777], [7.205332, -1.20429, 18.193083], [4.455098, 7.044445, 18.193083], [7.163735, 4.309388, 18.193083], [4.4135, -1.259097, 18.193083], [5.81793, 2.921851, 0.010565], [5.809416, 5.676916, 0.010565], [3.037459, 0.14165, 0.010565], [8.564482, 5.68543, 0.010565], [5.817795, 0.141515, 0.010565], [7.163735, 4.309388, 1.978013], [4.4135, -1.259097, 1.978013], [4.427694, 1.53175, 1.915319], [7.205332, -1.20429, 1.978013], [4.455098, 7.044445, 1.978013], [8.635337, 5.685017, 3.874706], [5.74694, 0.141928, 3.874706], [0.290629, 0.087552, 3.874706], [5.809416, 5.676916, 4.118448], [3.037872, 0.212505, 3.874706], [2.725662, -0.724126, 13.949689], [7.698706, 5.997227, 13.949689], [4.427694, 1.53175, 14.193431], [3.920127, 5.356606, 13.949689], [6.129727, 3.787627, 13.949689], [4.709126, -0.372221, 12.052995], [6.909707, -2.091166, 12.052995], [3.568222, 7.34007, 12.052995], [5.809416, 5.676916, 11.990302], [2.523723, 1.250319, 12.052995], [3.863195, 5.398788, 10.085548], [6.087545, 3.730695, 10.085548], [2.767844, -0.667194, 10.085548], [7.755638, 5.955045, 10.085548], [4.427694, 1.53175, 10.085548], [5.809416, 5.676916, 8.180794], [8.050611, 4.013763, 8.118101], [4.709126, -0.372221, 8.118101], [6.909707, -2.091166, 8.118101], [3.568222, 7.34007, 8.118101], [7.698706, 5.997227, 6.221407], [4.427694, 1.53175, 5.977665], [3.920127, 5.356606, 6.221407], [6.129727, 3.787627, 6.221407], [2.725662, -0.724126, 6.221407]]}, "relaxed_by_dft_angstrom": {"symbols": ["Pd", "Pd", "Pd", "Pd", "Pd", "Pd", "Pd", "Pd", "Pd", "Pd", "Pd", "Pd", "Pd", "Pd", "Pd", "Pd", "Pd", "Pd", "Pd", "Pd", "Pd", "Pd", "Pd", "Pd", "Pd", "Pd", "Pd", "Pd", "Pd", "Pd", "Pd", "Pd", "Pd", "Pd", "Pd", "Pd", "Pd", "Pd", "Pd", "Pd", "Pd", "Pd", "Pd", "Pd", "Pd", "Pd", "Pd", "Pd", "Pd", "Pd", "Pd", "Pd", "Pd", "Pd", "Pd", "Pd", "Pd", "Pd", "Pd", "Pd", "Pd", "Pd", "Pd", "Pd", "Pd", "Pd", "Pd", "Pd", "Pd", "Pd", "Pd", "Pd", "Pd", "Pd", "Pd", "Pd", "Pd", "Pd", "Pd", "Pd", "Pd", "Pd", "Pd", "Pd", "Pd", "Pd", "Pd", "Pd", "Pd", "Pd", "Pd", "Pd", "Pd", "Pd", "Pd", "Pd", "Pd", "Pd", "Pd", "Pd"], "cell": [[8.290332, -2.763444, 0.0], [2.763444, 8.290332, 0.0], [0.0, 0.0, 20.149965]], "positions": [[8.561936, 2.984952, 16.293233], [3.117452, 2.924397, 16.293233], [2.974493, 5.665992, 16.293233], [0.293453, 0.078549, 16.293233], [8.57286, 0.150028, 16.050389], [9.954582, 4.295194, 18.257148], [4.439693, 4.324836, 18.194437], [7.22078, 1.519752, 18.194437], [1.634609, 1.543749, 18.194437], [1.652252, 4.265553, 18.194437], [0.287101, 0.160391, 0.010565], [8.57286, 0.150028, 0.010565], [8.568288, 2.90311, 0.010565], [3.03561, 2.918045, 0.010565], [3.056334, 5.672344, 0.010565], [1.634609, 1.543749, 1.976659], [1.652252, 4.265553, 1.976659], [9.954582, 4.295194, 1.913948], [4.439693, 4.324836, 1.976659], [7.22078, 1.519752, 1.976659], [3.117452, 2.924397, 3.877863], [2.974493, 5.665992, 3.877863], [5.820341, 2.841993, 3.877863], [8.57286, 0.150028, 4.120707], [8.561936, 2.984952, 3.877863], [8.244889, 2.03381, 13.952845], [2.16631, 3.241444, 13.952845], [9.954582, 4.295194, 14.19569], [6.689079, -0.177943, 13.952845], [0.6105, 1.029691, 13.952845], [1.948781, 5.15514, 12.051642], [4.143164, 3.435249, 12.051642], [6.331193, 1.816281, 12.051642], [8.57286, 0.150028, 11.988931], [8.051084, 4.010664, 12.051642], [6.627417, -0.123757, 10.085548], [0.556313, 0.968029, 10.085548], [8.299075, 2.095472, 10.085548], [2.227972, 3.187257, 10.085548], [9.954582, 4.295194, 10.085548], [8.57286, 0.150028, 8.182165], [2.524196, 1.24722, 8.119454], [1.948781, 5.15514, 8.119454], [4.143164, 3.435249, 8.119454], [6.331193, 1.816281, 8.119454], [2.16631, 3.241444, 6.21825], [9.954582, 4.295194, 5.975406], [6.689079, -0.177943, 6.21825], [0.6105, 1.029691, 6.21825], [8.244889, 2.03381, 6.21825], [3.035048, 0.221508, 16.293233], [8.64434, 5.687841, 16.293233], [5.737937, 0.139104, 16.293233], [5.820341, 2.841993, 16.293233], [5.809416, 5.676916, 16.050389], [4.427694, 1.53175, 18.257148], [7.203137, -1.202052, 18.194437], [4.457336, 7.04664, 18.194437], [7.161497, 4.307193, 18.194437], [4.415696, -1.261335, 18.194437], [5.813989, 2.923835, 0.010565], [5.809416, 5.676916, 0.010565], [3.0414, 0.139666, 0.010565], [8.562498, 5.681489, 0.010565], [5.819778, 0.145456, 0.010565], [7.161497, 4.307193, 1.976659], [4.415696, -1.261335, 1.976659], [4.427694, 1.53175, 1.913948], [7.203137, -1.202052, 1.976659], [4.457336, 7.04664, 1.976659], [8.64434, 5.687841, 3.877863], [5.737937, 0.139104, 3.877863], [0.293453, 0.078549, 3.877863], [5.809416, 5.676916, 4.120707], [3.035048, 0.221508, 3.877863], [2.718001, -0.729634, 13.952845], [7.693198, 6.004888, 13.952845], [4.427694, 1.53175, 14.19569], [3.925635, 5.348945, 13.952845], [6.137388, 3.793135, 13.952845], [4.712225, -0.371748, 12.051642], [6.906608, -2.091639, 12.051642], [3.567749, 7.343169, 12.051642], [5.809416, 5.676916, 11.988931], [2.524196, 1.24722, 12.051642], [3.863973, 5.403131, 10.085548], [6.083201, 3.731473, 10.085548], [2.772187, -0.667972, 10.085548], [7.75486, 5.950701, 10.085548], [4.427694, 1.53175, 10.085548], [5.809416, 5.676916, 8.182165], [8.051084, 4.010664, 8.119454], [4.712225, -0.371748, 8.119454], [6.906608, -2.091639, 8.119454], [3.567749, 7.343169, 8.119454], [7.693198, 6.004888, 6.21825], [4.427694, 1.53175, 5.975406], [3.925635, 5.348945, 6.21825], [6.137388, 3.793135, 6.21825], [2.718001, -0.729634, 6.21825]]}}, {"cell": "Σ5(100) twist boundary with one Mg", "site": "in place of one Pd, 0.0 Å from site 3, with like sites only 2.72 Å apart, 12 neighbours at 2.70–2.87 Å and the next at 3.84", "energy_from_the_grain_eV": -0.06, "k_mesh": [4, 4, 2], "energy_eV": -693508.8644679404, "stress_GPa": [[2.0633, -0.003, -0.0431], [-0.003, 2.0977, -0.0605], [-0.0431, -0.0605, -0.3621]], "total_site_moment_bohr_magnetons": 0.0, "start_made_by": "relaxation in the learned potential PET-OMat", "start_angstrom": {"symbols": ["Pd", "Pd", "Pd", "Pd", "Pd", "Pd", "Pd", "Pd", "Pd", "Pd", "Pd", "Pd", "Pd", "Pd", "Pd", "Pd", "Pd", "Pd", "Pd", "Pd", "Pd", "Pd", "Pd", "Pd", "Pd", "Pd", "Pd", "Pd", "Pd", "Pd", "Pd", "Pd", "Pd", "Pd", "Pd", "Pd", "Pd", "Pd", "Pd", "Pd", "Pd", "Pd", "Pd", "Pd", "Pd", "Pd", "Pd", "Pd", "Pd", "Pd", "Pd", "Pd", "Pd", "Pd", "Pd", "Pd", "Pd", "Pd", "Pd", "Pd", "Pd", "Pd", "Pd", "Pd", "Pd", "Pd", "Pd", "Pd", "Pd", "Pd", "Pd", "Pd", "Pd", "Pd", "Pd", "Pd", "Pd", "Pd", "Pd", "Pd", "Mg", "Pd", "Pd", "Pd", "Pd", "Pd", "Pd", "Pd", "Pd", "Pd", "Pd", "Pd", "Pd", "Pd", "Pd", "Pd", "Pd", "Pd", "Pd", "Pd"], "cell": [[8.290332, -2.763444, 0.0], [2.763444, 8.290332, 0.0], [0.0, 0.0, 20.149965]], "positions": [[8.570426, 3.001144, 16.291571], [3.123032, 2.945054, 16.299663], [2.985853, 5.684005, 16.299177], [0.308897, 0.09378, 16.298552], [8.588323, 0.163969, 16.068368], [9.964256, 4.311585, 18.259901], [4.450176, 4.340443, 18.20097], [7.231614, 1.538729, 18.20073], [1.647613, 1.560026, 18.201662], [1.662227, 4.284962, 18.203288], [0.297593, 0.174859, 0.015795], [8.583179, 0.165438, 0.017024], [8.578077, 2.920193, 0.015922], [3.045453, 2.933352, 0.016975], [3.066688, 5.688681, 0.015154], [1.644037, 1.557274, 1.982554], [1.661158, 4.279408, 1.981024], [9.962297, 4.309848, 1.919342], [4.449193, 4.338094, 1.979105], [7.230549, 1.534887, 1.980557], [3.127645, 2.9388, 3.882373], [2.983291, 5.67959, 3.876514], [5.828547, 2.854697, 3.879596], [8.577271, 0.158126, 4.123366], [8.569123, 2.998561, 3.883038], [8.235114, 2.025397, 13.958442], [2.157482, 3.230387, 13.955262], [9.955199, 4.297767, 14.19682], [6.680437, -0.188691, 13.958773], [0.600146, 1.027493, 13.950057], [1.940067, 5.145985, 12.057311], [4.131338, 3.413614, 12.055958], [6.314079, 1.794122, 12.059311], [8.550771, 0.1476, 11.994092], [8.049138, 4.010275, 12.05777], [6.611523, -0.132394, 10.092481], [0.546448, 0.961195, 10.091028], [8.289822, 2.084364, 10.090946], [2.222114, 3.176839, 10.092632], [9.945524, 4.286994, 10.092285], [8.575834, 0.144456, 8.18028], [2.521014, 1.23961, 8.125746], [1.941528, 5.147262, 8.12084], [4.135148, 3.436454, 8.11903], [6.321361, 1.805042, 8.125417], [2.162629, 3.234436, 6.217667], [9.947141, 4.29352, 5.975053], [6.680447, -0.188456, 6.221516], [0.602913, 1.027677, 6.225359], [8.233995, 2.023739, 6.214591], [3.050188, 0.237556, 16.298582], [8.664258, 5.713067, 16.294505], [5.751749, 0.161509, 16.301095], [5.825866, 2.85855, 16.299841], [5.821487, 5.684479, 16.053409], [4.437715, 1.547634, 18.264648], [7.216123, -1.184892, 18.202714], [4.469468, 7.061995, 18.199109], [7.17442, 4.324472, 18.196307], [4.427882, -1.246913, 18.196978], [5.824498, 2.939798, 0.015749], [5.821185, 5.691869, 0.014583], [3.051645, 0.153614, 0.015364], [8.573295, 5.697189, 0.014868], [5.829972, 0.160791, 0.0156], [7.171751, 4.323142, 1.982089], [4.424875, -1.247358, 1.981567], [4.435699, 1.545143, 1.918033], [7.211827, -1.188902, 1.980646], [4.467201, 7.060579, 1.979852], [8.652812, 5.705934, 3.886001], [5.747563, 0.155397, 3.87834], [0.301629, 0.088924, 3.881208], [5.813796, 5.686983, 4.12402], [3.043333, 0.232679, 3.883763], [2.698152, -0.739292, 13.967999], [7.680126, 5.983689, 13.952634], [4.420161, 1.528232, 14.200848], [3.919161, 5.32913, 13.955584], [6.127085, 3.778529, 13.946551], [4.686432, -0.378208, 12.079847], [6.894929, -2.092682, 12.054821], [3.573424, 7.328488, 12.057049], [5.807453, 5.669019, 11.99263], [2.515548, 1.229821, 12.059268], [3.857116, 5.395772, 10.091562], [6.076398, 3.71943, 10.093238], [2.765326, -0.676809, 10.09155], [7.746536, 5.947486, 10.0955], [4.417704, 1.516407, 10.096712], [5.802925, 5.672456, 8.189194], [8.044959, 3.993593, 8.117735], [4.703191, -0.379234, 8.125447], [6.893347, -2.09654, 8.127648], [3.550117, 7.336297, 8.116601], [7.683793, 5.995669, 6.2243], [4.425683, 1.52972, 5.979206], [3.918844, 5.347215, 6.217596], [6.1277, 3.789303, 6.225532], [2.71037, -0.731261, 6.220368]]}, "relaxed_by_dft_angstrom": {"symbols": ["Pd", "Pd", "Pd", "Pd", "Pd", "Pd", "Pd", "Pd", "Pd", "Pd", "Pd", "Pd", "Pd", "Pd", "Pd", "Pd", "Pd", "Pd", "Pd", "Pd", "Pd", "Pd", "Pd", "Pd", "Pd", "Pd", "Pd", "Pd", "Pd", "Pd", "Pd", "Pd", "Pd", "Pd", "Pd", "Pd", "Pd", "Pd", "Pd", "Pd", "Pd", "Pd", "Pd", "Pd", "Pd", "Pd", "Pd", "Pd", "Pd", "Pd", "Pd", "Pd", "Pd", "Pd", "Pd", "Pd", "Pd", "Pd", "Pd", "Pd", "Pd", "Pd", "Pd", "Pd", "Pd", "Pd", "Pd", "Pd", "Pd", "Pd", "Pd", "Pd", "Pd", "Pd", "Pd", "Pd", "Pd", "Pd", "Pd", "Pd", "Mg", "Pd", "Pd", "Pd", "Pd", "Pd", "Pd", "Pd", "Pd", "Pd", "Pd", "Pd", "Pd", "Pd", "Pd", "Pd", "Pd", "Pd", "Pd", "Pd"], "cell": [[8.290332, -2.763444, 0.0], [2.763444, 8.290332, 0.0], [0.0, 0.0, 20.149965]], "positions": [[8.572787, 3.004019, 16.29043], [3.120572, 2.939916, 16.299372], [2.987789, 5.68363, 16.299726], [0.307877, 0.097413, 16.298179], [8.591343, 0.165153, 16.066597], [9.963235, 4.313203, 18.257361], [4.450655, 4.339043, 18.19971], [7.232521, 1.54146, 18.199596], [1.648351, 1.55991, 18.201366], [1.662633, 4.285519, 18.201947], [0.297347, 0.175161, 0.014928], [8.583326, 0.167323, 0.016133], [8.5776, 2.922018, 0.014867], [3.04667, 2.932949, 0.01717], [3.065445, 5.68779, 0.014769], [1.643947, 1.557778, 1.982075], [1.660856, 4.279693, 1.981137], [9.962019, 4.310058, 1.918703], [4.450006, 4.338277, 1.979831], [7.230465, 1.53552, 1.980841], [3.126749, 2.938255, 3.88191], [2.984908, 5.681282, 3.876547], [5.828349, 2.85511, 3.880551], [8.577776, 0.155905, 4.122493], [8.570324, 2.99621, 3.883282], [8.234722, 2.027405, 13.957858], [2.160989, 3.231452, 13.953261], [9.954956, 4.299983, 14.194762], [6.670619, -0.186096, 13.955649], [0.593072, 1.028118, 13.946474], [1.938935, 5.147761, 12.056867], [4.130581, 3.417484, 12.055554], [6.308303, 1.784863, 12.059533], [8.552144, 0.148773, 11.99625], [8.047435, 4.008398, 12.054892], [6.608297, -0.136338, 10.096053], [0.550619, 0.962173, 10.094586], [8.286462, 2.081437, 10.092907], [2.223655, 3.175217, 10.094861], [9.943713, 4.289595, 10.092698], [8.57884, 0.143184, 8.181288], [2.522307, 1.238649, 8.125647], [1.941069, 5.146722, 8.12139], [4.137833, 3.43626, 8.122489], [6.322398, 1.800485, 8.128855], [2.165575, 3.231517, 6.218629], [9.948668, 4.292805, 5.977118], [6.681925, -0.189946, 6.223377], [0.60439, 1.025771, 6.224452], [8.236908, 2.023214, 6.215758], [3.05036, 0.229365, 16.301517], [8.662594, 5.718905, 16.28998], [5.75804, 0.165124, 16.304006], [5.828313, 2.862723, 16.297458], [5.819569, 5.683415, 16.049192], [4.438476, 1.548857, 18.262025], [7.21711, -1.18336, 18.202455], [4.467139, 7.060708, 18.198464], [7.174642, 4.327823, 18.193868], [4.427169, -1.245493, 18.19573], [5.824924, 2.93961, 0.015395], [5.821068, 5.69142, 0.013726], [3.051015, 0.153539, 0.014281], [8.572639, 5.698908, 0.014025], [5.828727, 0.161648, 0.015324], [7.171603, 4.323178, 1.982358], [4.424083, -1.247543, 1.982494], [4.435523, 1.544241, 1.919596], [7.211178, -1.188077, 1.979514], [4.467073, 7.060808, 1.979266], [8.651857, 5.704537, 3.885978], [5.749304, 0.154971, 3.880018], [0.300065, 0.090123, 3.880026], [5.814879, 5.685082, 4.126082], [3.042942, 0.231261, 3.884557], [2.708652, -0.732754, 13.963256], [7.6796, 5.976802, 13.944569], [4.420172, 1.529077, 14.200813], [3.915971, 5.340421, 13.954267], [6.11938, 3.774882, 13.938387], [4.682991, -0.379623, 12.080268], [6.890817, -2.087689, 12.053335], [3.571837, 7.331238, 12.055804], [5.806019, 5.671635, 11.993854], [2.520798, 1.229483, 12.062333], [3.856774, 5.397566, 10.092093], [6.074324, 3.718564, 10.097034], [2.767936, -0.676085, 10.095568], [7.743722, 5.952801, 10.100602], [4.4173, 1.510403, 10.098746], [5.803243, 5.672515, 8.189481], [8.042595, 3.99271, 8.122723], [4.701989, -0.38205, 8.12615], [6.894645, -2.095405, 8.130717], [3.550394, 7.336663, 8.117392], [7.68717, 5.990238, 6.226462], [4.4279, 1.529444, 5.980269], [3.919439, 5.344654, 6.217576], [6.128035, 3.78477, 6.228446], [2.71449, -0.733847, 6.220972]]}}, {"cell": "Σ5(100) twist boundary with one Mg", "site": "in place of one Pd, 0.0 Å from site 2, 12 neighbours at 2.85–2.87 Å and the next at 3.83", "energy_from_the_grain_eV": 0.039, "k_mesh": [4, 4, 2], "energy_eV": -693508.7650838848, "stress_GPa": [[1.9329, 0.0, -0.0], [0.0, 1.9329, -0.0], [-0.0, -0.0, -0.4897]], "total_site_moment_bohr_magnetons": 0.0, "start_made_by": "relaxation in the learned potential PET-OMat", "start_angstrom": {"symbols": ["Pd", "Pd", "Pd", "Pd", "Pd", "Pd", "Pd", "Pd", "Pd", "Pd", "Pd", "Pd", "Pd", "Pd", "Pd", "Pd", "Pd", "Pd", "Pd", "Pd", "Pd", "Pd", "Pd", "Pd", "Pd", "Pd", "Pd", "Pd", "Pd", "Pd", "Pd", "Pd", "Pd", "Pd", "Pd", "Pd", "Pd", "Pd", "Pd", "Pd", "Pd", "Pd", "Pd", "Pd", "Pd", "Pd", "Pd", "Pd", "Pd", "Pd", "Pd", "Pd", "Pd", "Pd", "Pd", "Pd", "Pd", "Pd", "Pd", "Pd", "Pd", "Pd", "Pd", "Pd", "Pd", "Pd", "Pd", "Pd", "Pd", "Pd", "Pd", "Pd", "Pd", "Pd", "Pd", "Pd", "Pd", "Mg", "Pd", "Pd", "Pd", "Pd", "Pd", "Pd", "Pd", "Pd", "Pd", "Pd", "Pd", "Pd", "Pd", "Pd", "Pd", "Pd", "Pd", "Pd", "Pd", "Pd", "Pd", "Pd"], "cell": [[8.290332, -2.763444, 0.0], [2.763444, 8.290332, 0.0], [0.0, 0.0, 20.149965]], "positions": [[8.555252, 2.99499, 16.305047], [3.121389, 2.916879, 16.29036], [2.968641, 5.66206, 16.305047], [0.301571, 0.075449, 16.305047], [8.573578, 0.153497, 16.054485], [9.9553, 4.298663, 18.266197], [4.436303, 4.322259, 18.199905], [7.215451, 1.527328, 18.199905], [1.641372, 1.543111, 18.199905], [1.643007, 4.268439, 18.204967], [0.291946, 0.160261, 0.019537], [8.573578, 0.153497, 0.018258], [8.564877, 2.910178, 0.019537], [3.033987, 2.920043, 0.019261], [3.053452, 5.671685, 0.019537], [1.636067, 1.546272, 1.983736], [1.651265, 4.268672, 1.983223], [9.9553, 4.298663, 1.921475], [4.439465, 4.327564, 1.983736], [7.220756, 1.524166, 1.983736], [3.118143, 2.927774, 3.882923], [2.974544, 5.668574, 3.882799], [5.820966, 2.845488, 3.882923], [8.573578, 0.153497, 4.125892], [8.561767, 2.989087, 3.882799], [8.215483, 2.053219, 13.964141], [2.142575, 3.255932, 13.95332], [9.9553, 4.298663, 14.206309], [6.714248, -0.185494, 13.95332], [0.64134, 1.01722, 13.964141], [1.941566, 5.160192, 12.05489], [4.139395, 3.438319, 12.059856], [6.331512, 1.824236, 12.059856], [8.573578, 0.153497, 11.991695], [8.053384, 4.022065, 12.05489], [6.627496, -0.119467, 10.088977], [0.551544, 0.970033, 10.082343], [8.305278, 2.100405, 10.082343], [2.229327, 3.189904, 10.088977], [9.9553, 4.298663, 10.084162], [8.573578, 0.153497, 8.184595], [2.525838, 1.251379, 8.123944], [1.953031, 5.159239, 8.117753], [4.144572, 3.437793, 8.123944], [6.330985, 1.819059, 8.123944], [2.168319, 3.244103, 6.222243], [9.9553, 4.298663, 5.975611], [6.688504, -0.173665, 6.222243], [0.611445, 1.03503, 6.221256], [8.245378, 2.035408, 6.221256], [3.046752, 0.228197, 16.29036], [8.651626, 5.69871, 16.305047], [5.735434, 0.153559, 16.29036], [5.810071, 2.842241, 16.29036], [5.810134, 5.680385, 16.054485], [4.428412, 1.535219, 18.266714], [7.213816, -1.198001, 18.204967], [4.458635, 7.040147, 18.204967], [7.161632, 4.320624, 18.204967], [4.42052, -1.251821, 18.199905], [5.813235, 2.929645, 0.019261], [5.810134, 5.680385, 0.018258], [3.043588, 0.140795, 0.019261], [8.566814, 5.689086, 0.019537], [5.822835, 0.150396, 0.019261], [7.161865, 4.312366, 1.983223], [4.417359, -1.257125, 1.983736], [4.428412, 1.535219, 1.921153], [7.205558, -1.198234, 1.983223], [4.458402, 7.048405, 1.983223], [8.645723, 5.692196, 3.882799], [5.73868, 0.142665, 3.882923], [0.295056, 0.081351, 3.882799], [5.810134, 5.680385, 4.125892], [3.035857, 0.224951, 3.882923], [2.707698, -0.750618, 13.95332], [7.709855, 6.03848, 13.964141], [4.428412, 1.535219, 14.170837], [3.910412, 5.32229, 13.964141], [6.149125, 3.821056, 13.95332], [4.717428, -0.367881, 12.059856], [6.915257, -2.089754, 12.05489], [3.566883, 7.338706, 12.05489], [5.810134, 5.680385, 11.991695], [2.525311, 1.246203, 12.059856], [3.863225, 5.412086, 10.082343], [6.083096, 3.734304, 10.088977], [2.773726, -0.663866, 10.088977], [7.757042, 5.948683, 10.082343], [4.428412, 1.535219, 10.095341], [5.810134, 5.680385, 8.184595], [8.052432, 4.010599, 8.117753], [4.712252, -0.367355, 8.123944], [6.903792, -2.088801, 8.117753], [3.567835, 7.350171, 8.117753], [7.692044, 6.008585, 6.221256], [4.428412, 1.535219, 5.979613], [3.928223, 5.352186, 6.221256], [6.137296, 3.795312, 6.222243], [2.719527, -0.724873, 6.222243]]}, "relaxed_by_dft_angstrom": {"symbols": ["Pd", "Pd", "Pd", "Pd", "Pd", "Pd", "Pd", "Pd", "Pd", "Pd", "Pd", "Pd", "Pd", "Pd", "Pd", "Pd", "Pd", "Pd", "Pd", "Pd", "Pd", "Pd", "Pd", "Pd", "Pd", "Pd", "Pd", "Pd", "Pd", "Pd", "Pd", "Pd", "Pd", "Pd", "Pd", "Pd", "Pd", "Pd", "Pd", "Pd", "Pd", "Pd", "Pd", "Pd", "Pd", "Pd", "Pd", "Pd", "Pd", "Pd", "Pd", "Pd", "Pd", "Pd", "Pd", "Pd", "Pd", "Pd", "Pd", "Pd", "Pd", "Pd", "Pd", "Pd", "Pd", "Pd", "Pd", "Pd", "Pd", "Pd", "Pd", "Pd", "Pd", "Pd", "Pd", "Pd", "Pd", "Mg", "Pd", "Pd", "Pd", "Pd", "Pd", "Pd", "Pd", "Pd", "Pd", "Pd", "Pd", "Pd", "Pd", "Pd", "Pd", "Pd", "Pd", "Pd", "Pd", "Pd", "Pd", "Pd"], "cell": [[8.290332, -2.763444, 0.0], [2.763444, 8.290332, 0.0], [0.0, 0.0, 20.149965]], "positions": [[8.555252, 2.99499, 16.305047], [3.121389, 2.916879, 16.29036], [2.968641, 5.66206, 16.305047], [0.301571, 0.075449, 16.305047], [8.573578, 0.153497, 16.054485], [9.9553, 4.298663, 18.266197], [4.436303, 4.322259, 18.199905], [7.215451, 1.527328, 18.199905], [1.641372, 1.543111, 18.199905], [1.643007, 4.268439, 18.204967], [0.291946, 0.16026, 0.019537], [8.573578, 0.153497, 0.018258], [8.564877, 2.910178, 0.019537], [3.033987, 2.920043, 0.019261], [3.053453, 5.671685, 0.019537], [1.636067, 1.546272, 1.983736], [1.651265, 4.268672, 1.983223], [9.9553, 4.298663, 1.921475], [4.439465, 4.327564, 1.983736], [7.220756, 1.524166, 1.983736], [3.118143, 2.927774, 3.882923], [2.974544, 5.668574, 3.882799], [5.820966, 2.845488, 3.882923], [8.573578, 0.153497, 4.125892], [8.561767, 2.989087, 3.882799], [8.215483, 2.053219, 13.964141], [2.142575, 3.255932, 13.95332], [9.9553, 4.298663, 14.206309], [6.714248, -0.185494, 13.95332], [0.64134, 1.01722, 13.964141], [1.941566, 5.160192, 12.05489], [4.139395, 3.438319, 12.059856], [6.331512, 1.824236, 12.059856], [8.573578, 0.153497, 11.991695], [8.053384, 4.022065, 12.05489], [6.627496, -0.119466, 10.088977], [0.551544, 0.970033, 10.082343], [8.305279, 2.100405, 10.082343], [2.229327, 3.189904, 10.088977], [9.9553, 4.298663, 10.084162], [8.573578, 0.153497, 8.184595], [2.525838, 1.251379, 8.123944], [1.953031, 5.159239, 8.117753], [4.144572, 3.437793, 8.123944], [6.330985, 1.819059, 8.123944], [2.168319, 3.244103, 6.222243], [9.9553, 4.298663, 5.975611], [6.688504, -0.173665, 6.222243], [0.611445, 1.03503, 6.221256], [8.245378, 2.035408, 6.221256], [3.046752, 0.228197, 16.29036], [8.651626, 5.69871, 16.305047], [5.735434, 0.153559, 16.29036], [5.810071, 2.842241, 16.29036], [5.810134, 5.680385, 16.054485], [4.428412, 1.535219, 18.266714], [7.213816, -1.198001, 18.204967], [4.458635, 7.040147, 18.204967], [7.161632, 4.320624, 18.204967], [4.42052, -1.251821, 18.199905], [5.813235, 2.929644, 0.019261], [5.810134, 5.680385, 0.018258], [3.043588, 0.140795, 0.019261], [8.566814, 5.689086, 0.019537], [5.822836, 0.150396, 0.019261], [7.161865, 4.312366, 1.983223], [4.417359, -1.257125, 1.983736], [4.428412, 1.535219, 1.921153], [7.205558, -1.198234, 1.983223], [4.458402, 7.048405, 1.983223], [8.645723, 5.692196, 3.882799], [5.73868, 0.142665, 3.882923], [0.295056, 0.081351, 3.882799], [5.810134, 5.680385, 4.125892], [3.035857, 0.224951, 3.882923], [2.707698, -0.750618, 13.95332], [7.709855, 6.03848, 13.964141], [4.428412, 1.535219, 14.170837], [3.910412, 5.32229, 13.964141], [6.149125, 3.821056, 13.95332], [4.717428, -0.367881, 12.059856], [6.915257, -2.089754, 12.05489], [3.566883, 7.338706, 12.05489], [5.810134, 5.680385, 11.991695], [2.525311, 1.246203, 12.059856], [3.863225, 5.412086, 10.082343], [6.083097, 3.734304, 10.088977], [2.773726, -0.663866, 10.088977], [7.757042, 5.948684, 10.082343], [4.428412, 1.535219, 10.095341], [5.810134, 5.680385, 8.184595], [8.052432, 4.010599, 8.117753], [4.712252, -0.367355, 8.123944], [6.903792, -2.088801, 8.117753], [3.567835, 7.350171, 8.117753], [7.692044, 6.008585, 6.221256], [4.428412, 1.535219, 5.979613], [3.928223, 5.352186, 6.221256], [6.137296, 3.795312, 6.222243], [2.719527, -0.724873, 6.222243]]}}, {"cell": "Σ5(100) twist boundary with one Mg", "site": "in place of one Pd, 0.0 Å from site 1, with like sites only 2.55 Å apart, 10 neighbours at 2.53–2.85 Å and the next at 3.42", "energy_from_the_grain_eV": 0.063, "k_mesh": [4, 4, 2], "energy_eV": -693508.7412335816, "stress_GPa": [[2.0689, 0.014, -0.0461], [0.014, 2.0061, -0.0129], [-0.0461, -0.0129, -0.3754]], "total_site_moment_bohr_magnetons": 0.0, "start_made_by": "relaxation in the learned potential PET-OMat", "start_angstrom": {"symbols": ["Pd", "Pd", "Pd", "Pd", "Pd", "Pd", "Pd", "Pd", "Pd", "Pd", "Pd", "Pd", "Pd", "Pd", "Pd", "Pd", "Pd", "Pd", "Pd", "Pd", "Pd", "Pd", "Pd", "Pd", "Pd", "Pd", "Pd", "Pd", "Pd", "Pd", "Pd", "Pd", "Pd", "Pd", "Pd", "Pd", "Pd", "Pd", "Pd", "Pd", "Pd", "Pd", "Pd", "Pd", "Pd", "Pd", "Pd", "Pd", "Pd", "Pd", "Pd", "Mg", "Pd", "Pd", "Pd", "Pd", "Pd", "Pd", "Pd", "Pd", "Pd", "Pd", "Pd", "Pd", "Pd", "Pd", "Pd", "Pd", "Pd", "Pd", "Pd", "Pd", "Pd", "Pd", "Pd", "Pd", "Pd", "Pd", "Pd", "Pd", "Pd", "Pd", "Pd", "Pd", "Pd", "Pd", "Pd", "Pd", "Pd", "Pd", "Pd", "Pd", "Pd", "Pd", "Pd", "Pd", "Pd", "Pd", "Pd", "Pd"], "cell": [[8.290332, -2.763444, 0.0], [2.763444, 8.290332, 0.0], [0.0, 0.0, 20.149965]], "positions": [[8.576143, 2.98506, 16.298203], [3.131224, 2.934427, 16.299926], [2.973187, 5.663527, 16.301909], [0.3306, 0.04878, 16.291686], [8.569526, 0.112802, 16.050758], [9.965216, 4.306873, 18.251288], [4.457039, 4.339333, 18.207711], [7.238976, 1.541255, 18.205118], [1.645125, 1.547895, 18.192441], [1.666051, 4.270304, 18.203732], [0.296111, 0.172221, 0.011133], [8.589901, 0.164411, 0.022045], [8.585257, 2.920933, 0.013366], [3.046798, 2.928875, 0.021665], [3.078817, 5.679853, 0.023359], [1.641936, 1.558275, 1.988925], [1.667301, 4.280456, 1.986798], [9.967652, 4.308767, 1.920099], [4.457592, 4.333972, 1.986468], [7.235016, 1.531742, 1.980497], [3.129858, 2.938111, 3.888831], [2.98756, 5.678563, 3.880255], [5.833992, 2.850889, 3.881618], [8.577138, 0.157915, 4.126495], [8.574475, 2.99626, 3.885114], [8.230424, 2.020739, 13.964815], [2.156371, 3.230506, 13.96162], [9.929969, 4.290365, 14.206961], [6.665625, -0.196815, 13.966582], [0.585866, 1.021065, 13.951564], [1.93462, 5.142474, 12.05721], [4.130991, 3.428527, 12.056079], [6.320293, 1.807658, 12.057016], [8.556595, 0.142, 11.996333], [8.038238, 3.998951, 12.051322], [6.612669, -0.129175, 10.089363], [0.542135, 0.961643, 10.091094], [8.286667, 2.086271, 10.088985], [2.213958, 3.178001, 10.090201], [9.939925, 4.288139, 10.08991], [8.560313, 0.145366, 8.186639], [2.512483, 1.242229, 8.123512], [1.935361, 5.149859, 8.122742], [4.129509, 3.429641, 8.123812], [6.319167, 1.811088, 8.123341], [2.154954, 3.236491, 6.222852], [9.948082, 4.294716, 5.981629], [6.677624, -0.183093, 6.223627], [0.596753, 1.029173, 6.226878], [8.231529, 2.032206, 6.219737], [3.081886, 0.231378, 16.294804], [8.672534, 5.725553, 16.271438], [5.75937, 0.212744, 16.316874], [5.839093, 2.903441, 16.306806], [5.81746, 5.701853, 16.044886], [4.439385, 1.549854, 18.271586], [7.214605, -1.200371, 18.175334], [4.478341, 7.055239, 18.202146], [7.186286, 4.340187, 18.187284], [4.440142, -1.247671, 18.18393], [5.826809, 2.933323, 0.02576], [5.832585, 5.691273, 0.016962], [3.047793, 0.157038, 0.023307], [8.579421, 5.696078, 0.008062], [5.834826, 0.154434, 0.011457], [7.179515, 4.320688, 1.984089], [4.430077, -1.250649, 1.982681], [4.436217, 1.539854, 1.923114], [7.213528, -1.191862, 1.981677], [4.471271, 7.058976, 1.981864], [8.656369, 5.702969, 3.890014], [5.749816, 0.152365, 3.879691], [0.30451, 0.086442, 3.88416], [5.816565, 5.685122, 4.127024], [3.046508, 0.231165, 3.884056], [2.708915, -0.733075, 13.959021], [7.68935, 5.98675, 13.947596], [4.430661, 1.536928, 14.201865], [3.913577, 5.343341, 13.958609], [6.133463, 3.794162, 13.949751], [4.695588, -0.37414, 12.055266], [6.889114, -2.098606, 12.053179], [3.551401, 7.33565, 12.0581], [5.781965, 5.67056, 11.982423], [2.510936, 1.241243, 12.059956], [3.844523, 5.396553, 10.084759], [6.069453, 3.724963, 10.087793], [2.757594, -0.671364, 10.089227], [7.73968, 5.945553, 10.089683], [4.4144, 1.527086, 10.089777], [5.79593, 5.674062, 8.187845], [8.039035, 4.005021, 8.124589], [4.698864, -0.375408, 8.123112], [6.892278, -2.095966, 8.125824], [3.554512, 7.339432, 8.123855], [7.681216, 5.999622, 6.225094], [4.421458, 1.530963, 5.979502], [3.914852, 5.345285, 6.224299], [6.123959, 3.792197, 6.226341], [2.7042, -0.730082, 6.219444]]}, "relaxed_by_dft_angstrom": {"symbols": ["Pd", "Pd", "Pd", "Pd", "Pd", "Pd", "Pd", "Pd", "Pd", "Pd", "Pd", "Pd", "Pd", "Pd", "Pd", "Pd", "Pd", "Pd", "Pd", "Pd", "Pd", "Pd", "Pd", "Pd", "Pd", "Pd", "Pd", "Pd", "Pd", "Pd", "Pd", "Pd", "Pd", "Pd", "Pd", "Pd", "Pd", "Pd", "Pd", "Pd", "Pd", "Pd", "Pd", "Pd", "Pd", "Pd", "Pd", "Pd", "Pd", "Pd", "Pd", "Mg", "Pd", "Pd", "Pd", "Pd", "Pd", "Pd", "Pd", "Pd", "Pd", "Pd", "Pd", "Pd", "Pd", "Pd", "Pd", "Pd", "Pd", "Pd", "Pd", "Pd", "Pd", "Pd", "Pd", "Pd", "Pd", "Pd", "Pd", "Pd", "Pd", "Pd", "Pd", "Pd", "Pd", "Pd", "Pd", "Pd", "Pd", "Pd", "Pd", "Pd", "Pd", "Pd", "Pd", "Pd", "Pd", "Pd", "Pd", "Pd"], "cell": [[8.290332, -2.763444, 0.0], [2.763444, 8.290332, 0.0], [0.0, 0.0, 20.149965]], "positions": [[8.581241, 2.989474, 16.298175], [3.129425, 2.931352, 16.300551], [2.978083, 5.657312, 16.306577], [0.318744, 0.045253, 16.288807], [8.564995, 0.108387, 16.049486], [9.965477, 4.305432, 18.251159], [4.460313, 4.336169, 18.20894], [7.238367, 1.539526, 18.1999], [1.641701, 1.545919, 18.189961], [1.665335, 4.269028, 18.201972], [0.294693, 0.1725, 0.010659], [8.588898, 0.165487, 0.019006], [8.585831, 2.920254, 0.010718], [3.047122, 2.926041, 0.021819], [3.080591, 5.675547, 0.023887], [1.640113, 1.559059, 1.989553], [1.668842, 4.280137, 1.986547], [9.968114, 4.309392, 1.915752], [4.461385, 4.332205, 1.989104], [7.23403, 1.53071, 1.978725], [3.129949, 2.937466, 3.890135], [2.990874, 5.681368, 3.879886], [5.837563, 2.847198, 3.881974], [8.576856, 0.158584, 4.12595], [8.579194, 2.99279, 3.882571], [8.223816, 2.028036, 13.967568], [2.151915, 3.235962, 13.964702], [9.927047, 4.296979, 14.208576], [6.669489, -0.189541, 13.959856], [0.59149, 1.01962, 13.952307], [1.928757, 5.146636, 12.057917], [4.126886, 3.432294, 12.058215], [6.318818, 1.811553, 12.05689], [8.560657, 0.146529, 11.996368], [8.037282, 4.004156, 12.053604], [6.613915, -0.129836, 10.0918], [0.54591, 0.961977, 10.091592], [8.284811, 2.088576, 10.088846], [2.213593, 3.179158, 10.089237], [9.940105, 4.290162, 10.09078], [8.560634, 0.144746, 8.186203], [2.513134, 1.240521, 8.123589], [1.933349, 5.1507, 8.122465], [4.129876, 3.42912, 8.124265], [6.320786, 1.811624, 8.124789], [2.155188, 3.233496, 6.224244], [9.950394, 4.295423, 5.981613], [6.67839, -0.183612, 6.223872], [0.596513, 1.026336, 6.226834], [8.232195, 2.033482, 6.219608], [3.07632, 0.229582, 16.295765], [8.661212, 5.718483, 16.284716], [5.759412, 0.207264, 16.312304], [5.841018, 2.906336, 16.306408], [5.817403, 5.704194, 16.043646], [4.439777, 1.549356, 18.268227], [7.210496, -1.20429, 18.168806], [4.474052, 7.054495, 18.20241], [7.188315, 4.341745, 18.1861], [4.435603, -1.247058, 18.179403], [5.8285, 2.930416, 0.025427], [5.833192, 5.690499, 0.016449], [3.044941, 0.156061, 0.022385], [8.577962, 5.697623, 0.002004], [5.832108, 0.153117, 0.006303], [7.182113, 4.31967, 1.981681], [4.428547, -1.251782, 1.982331], [4.43395, 1.537126, 1.924754], [7.210968, -1.191075, 1.977431], [4.470779, 7.058156, 1.982467], [8.65542, 5.69894, 3.887782], [5.749002, 0.149298, 3.879747], [0.301436, 0.090021, 3.881558], [5.81838, 5.681817, 4.127312], [3.043863, 0.229301, 3.885279], [2.719935, -0.734796, 13.95709], [7.711059, 5.98109, 13.958948], [4.431797, 1.539626, 14.20386], [3.905485, 5.353217, 13.957897], [6.122889, 3.800628, 13.94843], [4.697985, -0.373506, 12.059007], [6.894814, -2.096489, 12.053806], [3.554922, 7.335967, 12.059794], [5.784982, 5.673166, 11.988167], [2.512706, 1.242695, 12.062194], [3.844013, 5.396574, 10.085904], [6.068591, 3.729309, 10.090193], [2.758628, -0.671973, 10.090364], [7.740433, 5.948397, 10.091575], [4.415492, 1.528657, 10.089899], [5.796259, 5.674944, 8.187138], [8.038087, 4.007052, 8.125096], [4.699988, -0.375541, 8.123482], [6.894021, -2.095936, 8.12642], [3.555024, 7.338008, 8.124557], [7.683581, 5.997556, 6.224415], [4.424047, 1.529252, 5.980313], [3.913729, 5.343737, 6.225068], [6.122288, 3.790521, 6.227064], [2.706237, -0.732463, 6.220247]]}}], "run_times": ["r²SCAN equation of state in the DFT code (1 atoms): 6 s on 16 vCPUs (AMD EPYC).", "vibrations with the learned potential PET-OMat (108 atoms): 68 s on 16 vCPUs (Intel Xeon).", "search for sites, and vibrations, with the learned potential PET-OMat, 4 runs (88 to 108 atoms): 75 to 176 s each on 16 vCPUs (AMD EPYC, Intel Xeon).", "r²SCAN relaxation, 15 runs (88 to 108 atoms): 31 to 949 s each on 16 vCPUs (AMD EPYC, Intel Xeon).", "search for the boundary's structure with the learned potential PET-OMat, 3 runs (88 to 100 atoms): 54 to 67 s each on 16 vCPUs (AMD EPYC, Intel Xeon)."]}